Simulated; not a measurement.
{"series": "Quadrupole couplings: added H atoms in amorphous In–Zn oxide (In:Zn = 1:1)", "what_changes": "the site", "about": "These values are gathered from the members' own records, and the series may have further members that aren't given here. A pair of members is compared in the methods that have both. The methods disagree on it if two put it in opposite orders, each by more than any stated margin, and it's otherwise too close to tell if one is within that margin. Signs are counted likewise. A percentage is null where the mean size is within the margin. Agreement between methods doesn't show that they're right.", "quantities": [{"quantity": "the size of ²H's C_Q at an H on metal at charge −1, in MHz", "methods_and_checks": ["Plane-wave PAW DFT in VASP 6.6.1, with the potentials In_d, Ga_d_GW, Zn, O and H, at 450 eV, in a periodic amorphous cell of about 72 metal atoms, made self-consistent at the one k-point (¼, ¼, ¼). Each run begins with a rough one in PBEsol, which in a charged cell gives a BRMIX warning, as it starts from neutral atoms. Every run is a single point at a structure that r²SCAN relaxed in our DFT code, in a cell that a learned potential had quenched. A defect's structure is a minimum from a search about one site. It needn't be the lowest there, nor its charge the stable one. The cell has one defect for about 100 O, and a uniform background cancels any charge. Its O are matched to the perfect film's by the least movement, which also names any vacant site, and a distance from the defect is from the nearest of that site and its H. r²SCAN and LAK are meta-GGAs, and HSE06 is a screened hybrid. A quadrupole coupling, as NMR sees it, is C_Q = eQV_zz/h, where V_zz is the largest principal value in size of the electric field gradient at the nucleus, with the atoms at rest and no spin. η is that tensor's asymmetry, from 0 to 1, and near 1 the sign of C_Q means little. Q is 2.85783 for ²H, −25.58 for ¹⁷O, 772 for ¹¹⁵In, 107 for ⁷¹Ga and 122 for ⁶⁷Zn, in mb (Pyykkö, Mol. Phys. 116, 1328, 2018), the last good to 8%. The cores are frozen, so their polarisation is left out. The atoms described are any H, any hydroxyl's O, the nearest metal to any H on metal and, where electrons are trapped, the nearby metal or pair of metals whose spheres gain most s electrons in r²SCAN. Beside an H, those must also match the metals that hold the electrons in our DFT code. If that leaves no O or no metal, the most changed one is added, which is that within 4 Å whose 1s level the defect moves most, up or down. In, Ga and Zn count as bonded to O within 2.65, 2.35 and 2.5 Å, and to H within 2.45, 2.2 and 2.25, and H to O within 1.3. Against PySCF's r²SCAN with all electrons in 11 small molecules, the gradients at In, Ga and Zn were on average 10 to 12% too small with the usual potentials, and 2 to 4% with semicore ones, which free the next s and p shells. With either they were about 4% too small at O, and 3% too large at H. In four cells of amorphous InGaZnO₄, semicore potentials raised In's by 10%, Ga's by 9% and Zn's by 4%. No value here is corrected for that. In five defects' cells with the usual potentials, a cutoff of 600 eV or four k-points moved an element's in r²SCAN by under 1% on average. No larger cell was tried, and no second code has repeated a film. Against seven measured couplings of Zn, Ga and O in crystalline oxides and hydroxides, r²SCAN's median miss was 20%, which misses our bar of 15%, LAK's 20% and HSE06's 18%. r²SCAN's were 20 to 26% too small at three Ga, 43% at the one Zn, and up to 17% too large at three O. With semicore potentials, which we tried afterwards, its median miss was 18%. We found none at In or H, or in a film."], "members": [{"note": "Its form is of a sort that usually isn't the lowest at this charge.", "r²SCAN": 0.045}, {"note": "Its form is of a sort that usually isn't the lowest at this charge.", "r²SCAN": 0.065, "LAK": 0.068, "HSE06": 0.068}, {"note": "Its form leaves a lasting rearrangement of the film. Its form is of a sort that usually isn't the lowest at this charge.", "r²SCAN": 0.082, "LAK": 0.085, "HSE06": 0.085}, {"note": "Its form leaves a lasting rearrangement of the film. Its form is of a sort that usually isn't the lowest at this charge.", "HSE06": 0.049}, {"note": "Its form is of a sort that usually isn't the lowest at this charge.", "r²SCAN": 0.03, "LAK": 0.031, "HSE06": 0.03}, {"note": "Its form leaves a lasting rearrangement of the film. Its form is of a sort that usually isn't the lowest at this charge."}, {"note": "Its form is of a sort that usually isn't the lowest at this charge.", "r²SCAN": 0.074, "LAK": 0.077, "HSE06": 0.076}, {"note": "Its form leaves a lasting rearrangement of the film. Its form is of a sort that usually isn't the lowest at this charge.", "LAK": 0.049, "HSE06": 0.05}, {"note": "Its form is of a sort that usually isn't the lowest at this charge.", "r²SCAN": 0.064, "LAK": 0.066, "HSE06": 0.067}, {"note": "Its form is of a sort that usually isn't the lowest at this charge.", "r²SCAN": 0.052, "LAK": 0.055, "HSE06": 0.055}, {"note": "Its form is of a sort that usually isn't the lowest at this charge.", "r²SCAN": 0.094, "LAK": 0.096, "HSE06": 0.097}, {"note": "Its form is shallow in r²SCAN, and may ionise in a larger cell. Its form is of a sort that usually isn't the lowest at this charge.", "r²SCAN": 0.051, "LAK": 0.053, "HSE06": 0.052}, {"note": "Its form is of a sort that usually isn't the lowest at this charge.", "LAK": 0.049, "HSE06": 0.05}, {"note": "Its form is of a sort that usually isn't the lowest at this charge.", "r²SCAN": 0.043, "LAK": 0.044, "HSE06": 0.044}, {"note": "Its form is of a sort that usually isn't the lowest at this charge.", "r²SCAN": 0.08, "LAK": 0.082, "HSE06": 0.083}, {"note": "Its form leaves a lasting rearrangement of the film. Its form is of a sort that usually isn't the lowest at this charge.", "r²SCAN": 0.05, "LAK": 0.052, "HSE06": 0.051}, {"note": "Its form is of a sort that usually isn't the lowest at this charge.", "r²SCAN": 0.05, "LAK": 0.051, "HSE06": 0.051}, {"note": "Its form lies over another that a wider search found at its site. Its form is of a sort that usually isn't the lowest at this charge.", "r²SCAN": 0.05, "LAK": 0.053, "HSE06": 0.051}, {"note": "Its form leaves a lasting rearrangement of the film. Its form is of a sort that usually isn't the lowest at this charge.", "r²SCAN": 0.055, "LAK": 0.057, "HSE06": 0.058}, {"note": "Its form leaves a lasting rearrangement of the film. Its form is of a sort that usually isn't the lowest at this charge.", "r²SCAN": 0.032, "LAK": 0.033, "HSE06": 0.032}, {"note": "Its form is of a sort that usually isn't the lowest at this charge.", "r²SCAN": 0.036, "LAK": 0.038, "HSE06": 0.038}, {"note": "Its form is of a sort that usually isn't the lowest at this charge.", "r²SCAN": 0.08, "LAK": 0.083, "HSE06": 0.082}, {"note": "Its form is of a sort that usually isn't the lowest at this charge.", "r²SCAN": 0.034, "LAK": 0.036, "HSE06": 0.036}, {"note": "Its form leaves a lasting rearrangement of the film. Its form is of a sort that usually isn't the lowest at this charge.", "r²SCAN": 0.043, "LAK": 0.045}, {"note": "Its form is of a sort that usually isn't the lowest at this charge.", "r²SCAN": 0.051, "LAK": 0.053, "HSE06": 0.053}, {"note": "Its form is of a sort that usually isn't the lowest at this charge. Its form relaxes to another structure in HSE06.", "r²SCAN": 0.049, "LAK": 0.051, "HSE06": 0.05}, {"note": "Its form leaves a lasting rearrangement of the film. Its form is of a sort that usually isn't the lowest at this charge.", "r²SCAN": 0.064, "LAK": 0.065, "HSE06": 0.065}, {"note": "Its form leaves a lasting rearrangement of the film. Its form is of a sort that usually isn't the lowest at this charge.", "r²SCAN": 0.067, "LAK": 0.069, "HSE06": 0.069}, {"note": "Its form leaves a lasting rearrangement of the film. Its form is of a sort that usually isn't the lowest at this charge.", "r²SCAN": 0.058, "LAK": 0.06, "HSE06": 0.059}]}, {"quantity": "the size of ²H's C_Q at a hydroxyl's H at charge +1, in MHz", "methods_and_checks": ["Plane-wave PAW DFT in VASP 6.6.1, with the potentials In_d, Ga_d_GW, Zn, O and H, at 450 eV, in a periodic amorphous cell of about 72 metal atoms, made self-consistent at the one k-point (¼, ¼, ¼). Each run begins with a rough one in PBEsol, which in a charged cell gives a BRMIX warning, as it starts from neutral atoms. Every run is a single point at a structure that r²SCAN relaxed in our DFT code, in a cell that a learned potential had quenched. A defect's structure is a minimum from a search about one site. It needn't be the lowest there, nor its charge the stable one. The cell has one defect for about 100 O, and a uniform background cancels any charge. Its O are matched to the perfect film's by the least movement, which also names any vacant site, and a distance from the defect is from the nearest of that site and its H. r²SCAN and LAK are meta-GGAs, and HSE06 is a screened hybrid. A quadrupole coupling, as NMR sees it, is C_Q = eQV_zz/h, where V_zz is the largest principal value in size of the electric field gradient at the nucleus, with the atoms at rest and no spin. η is that tensor's asymmetry, from 0 to 1, and near 1 the sign of C_Q means little. Q is 2.85783 for ²H, −25.58 for ¹⁷O, 772 for ¹¹⁵In, 107 for ⁷¹Ga and 122 for ⁶⁷Zn, in mb (Pyykkö, Mol. Phys. 116, 1328, 2018), the last good to 8%. The cores are frozen, so their polarisation is left out. The atoms described are any H, any hydroxyl's O, the nearest metal to any H on metal and, where electrons are trapped, the nearby metal or pair of metals whose spheres gain most s electrons in r²SCAN. Beside an H, those must also match the metals that hold the electrons in our DFT code. If that leaves no O or no metal, the most changed one is added, which is that within 4 Å whose 1s level the defect moves most, up or down. In, Ga and Zn count as bonded to O within 2.65, 2.35 and 2.5 Å, and to H within 2.45, 2.2 and 2.25, and H to O within 1.3. Against PySCF's r²SCAN with all electrons in 11 small molecules, the gradients at In, Ga and Zn were on average 10 to 12% too small with the usual potentials, and 2 to 4% with semicore ones, which free the next s and p shells. With either they were about 4% too small at O, and 3% too large at H. In four cells of amorphous InGaZnO₄, semicore potentials raised In's by 10%, Ga's by 9% and Zn's by 4%. No value here is corrected for that. In five defects' cells with the usual potentials, a cutoff of 600 eV or four k-points moved an element's in r²SCAN by under 1% on average. No larger cell was tried, and no second code has repeated a film. Against seven measured couplings of Zn, Ga and O in crystalline oxides and hydroxides, r²SCAN's median miss was 20%, which misses our bar of 15%, LAK's 20% and HSE06's 18%. r²SCAN's were 20 to 26% too small at three Ga, 43% at the one Zn, and up to 17% too large at three O. With semicore potentials, which we tried afterwards, its median miss was 18%. We found none at In or H, or in a film."], "members": [{"note": "Its form leaves a lasting rearrangement of the film.", "r²SCAN": 0.185, "LAK": 0.183, "HSE06": 0.185}, {"note": "Its form leaves a lasting rearrangement of the film."}, {"note": "Its form leaves a lasting rearrangement of the film. Its form relaxes to another structure in HSE06.", "r²SCAN": 0.286, "HSE06": 0.288}, {"note": "Its form leaves a lasting rearrangement of the film.", "r²SCAN": 0.289, "LAK": 0.29, "HSE06": 0.291}, {"note": "Its form leaves a lasting rearrangement of the film.", "r²SCAN": 0.265, "LAK": 0.264, "HSE06": 0.266}, {"r²SCAN": 0.176, "LAK": 0.173, "HSE06": 0.177}, {"r²SCAN": 0.295, "LAK": 0.295, "HSE06": 0.297}, {"LAK": 0.286, "HSE06": 0.286}, {"r²SCAN": 0.139, "LAK": 0.133, "HSE06": 0.139}, {"note": "Its form leaves a lasting rearrangement of the film.", "r²SCAN": 0.119, "LAK": 0.112, "HSE06": 0.117}, {"note": "Its form leaves a lasting rearrangement of the film.", "r²SCAN": 0.087, "LAK": 0.081, "HSE06": 0.086}, {"r²SCAN": 0.214, "LAK": 0.211, "HSE06": 0.215}, {"note": "Its form leaves a lasting rearrangement of the film.", "r²SCAN": 0.208, "LAK": 0.206, "HSE06": 0.208}, {"r²SCAN": 0.17, "LAK": 0.166, "HSE06": 0.17}, {"note": "Its form leaves a lasting rearrangement of the film.", "r²SCAN": 0.15, "LAK": 0.145, "HSE06": 0.151}, {"r²SCAN": 0.186, "LAK": 0.185, "HSE06": 0.186}, {"r²SCAN": 0.187, "LAK": 0.186, "HSE06": 0.188}, {"r²SCAN": 0.269, "LAK": 0.268, "HSE06": 0.271}, {"r²SCAN": 0.217, "LAK": 0.214, "HSE06": 0.218}, {"r²SCAN": 0.223, "LAK": 0.221, "HSE06": 0.224}, {"note": "Its form leaves a lasting rearrangement of the film.", "r²SCAN": 0.269, "LAK": 0.268, "HSE06": 0.27}, {"r²SCAN": 0.232, "LAK": 0.231, "HSE06": 0.233}, {"note": "Its form lies over another that a wider search found at its site.", "r²SCAN": 0.165, "LAK": 0.161, "HSE06": 0.165}, {"note": "Its form leaves a lasting rearrangement of the film.", "r²SCAN": 0.16, "LAK": 0.155, "HSE06": 0.16}, {"r²SCAN": 0.235, "LAK": 0.233, "HSE06": 0.236}, {"r²SCAN": 0.259, "LAK": 0.258, "HSE06": 0.261}, {"r²SCAN": 0.23, "LAK": 0.229, "HSE06": 0.232}, {"r²SCAN": 0.252, "LAK": 0.251, "HSE06": 0.253}]}, {"quantity": "the size of ²H's C_Q at a hydroxyl's H at charge −1 (with two electrons trapped on metals), in MHz", "methods_and_checks": ["Plane-wave PAW DFT in VASP 6.6.1, with the potentials In_d, Ga_d_GW, Zn, O and H, at 450 eV, in a periodic amorphous cell of about 72 metal atoms, made self-consistent at the one k-point (¼, ¼, ¼). Each run begins with a rough one in PBEsol, which in a charged cell gives a BRMIX warning, as it starts from neutral atoms. Every run is a single point at a structure that r²SCAN relaxed in our DFT code, in a cell that a learned potential had quenched. A defect's structure is a minimum from a search about one site. It needn't be the lowest there, nor its charge the stable one. The cell has one defect for about 100 O, and a uniform background cancels any charge. Its O are matched to the perfect film's by the least movement, which also names any vacant site, and a distance from the defect is from the nearest of that site and its H. r²SCAN and LAK are meta-GGAs, and HSE06 is a screened hybrid. A quadrupole coupling, as NMR sees it, is C_Q = eQV_zz/h, where V_zz is the largest principal value in size of the electric field gradient at the nucleus, with the atoms at rest and no spin. η is that tensor's asymmetry, from 0 to 1, and near 1 the sign of C_Q means little. Q is 2.85783 for ²H, −25.58 for ¹⁷O, 772 for ¹¹⁵In, 107 for ⁷¹Ga and 122 for ⁶⁷Zn, in mb (Pyykkö, Mol. Phys. 116, 1328, 2018), the last good to 8%. The cores are frozen, so their polarisation is left out. The atoms described are any H, any hydroxyl's O, the nearest metal to any H on metal and, where electrons are trapped, the nearby metal or pair of metals whose spheres gain most s electrons in r²SCAN. Beside an H, those must also match the metals that hold the electrons in our DFT code. If that leaves no O or no metal, the most changed one is added, which is that within 4 Å whose 1s level the defect moves most, up or down. In, Ga and Zn count as bonded to O within 2.65, 2.35 and 2.5 Å, and to H within 2.45, 2.2 and 2.25, and H to O within 1.3. Against PySCF's r²SCAN with all electrons in 11 small molecules, the gradients at In, Ga and Zn were on average 10 to 12% too small with the usual potentials, and 2 to 4% with semicore ones, which free the next s and p shells. With either they were about 4% too small at O, and 3% too large at H. In four cells of amorphous InGaZnO₄, semicore potentials raised In's by 10%, Ga's by 9% and Zn's by 4%. No value here is corrected for that. In five defects' cells with the usual potentials, a cutoff of 600 eV or four k-points moved an element's in r²SCAN by under 1% on average. No larger cell was tried, and no second code has repeated a film. Against seven measured couplings of Zn, Ga and O in crystalline oxides and hydroxides, r²SCAN's median miss was 20%, which misses our bar of 15%, LAK's 20% and HSE06's 18%. r²SCAN's were 20 to 26% too small at three Ga, 43% at the one Zn, and up to 17% too large at three O. With semicore potentials, which we tried afterwards, its median miss was 18%. We found none at In or H, or in a film."], "members": [{"note": "Its form leaves a lasting rearrangement of the film. Its form is of a sort that in HSE06 is almost never as stable as charge +1, except in Ga-rich films with no In.", "r²SCAN": 0.263, "LAK": 0.263, "HSE06": 0.264}, {"note": "Its form is shallow in r²SCAN, and may ionise in a larger cell. Its form is of a sort that in HSE06 is almost never as stable as charge +1, except in Ga-rich films with no In."}, {"note": "Its form is shallow in r²SCAN, and may ionise in a larger cell. Its form leaves a lasting rearrangement of the film. Its form is of a sort that in HSE06 is almost never as stable as charge +1, except in Ga-rich films with no In.", "r²SCAN": 0.284}, {"note": "Its form is shallow in r²SCAN, and may ionise in a larger cell. Its form leaves a lasting rearrangement of the film. Its form is of a sort that in HSE06 is almost never as stable as charge +1, except in Ga-rich films with no In.", "r²SCAN": 0.19, "LAK": 0.187, "HSE06": 0.191}, {"note": "Its form is shallow in r²SCAN, and may ionise in a larger cell. Its form leaves a lasting rearrangement of the film. Its form is of a sort that in HSE06 is almost never as stable as charge +1, except in Ga-rich films with no In.", "r²SCAN": 0.288, "LAK": 0.288, "HSE06": 0.29}, {"note": "Its form is shallow in r²SCAN, and may ionise in a larger cell. Its form leaves a lasting rearrangement of the film. Its form is of a sort that in HSE06 is almost never as stable as charge +1, except in Ga-rich films with no In.", "r²SCAN": 0.132, "LAK": 0.127, "HSE06": 0.13}, {"note": "Its form is shallow in r²SCAN, and may ionise in a larger cell. Its form leaves a lasting rearrangement of the film. Its form is of a sort that in HSE06 is almost never as stable as charge +1, except in Ga-rich films with no In.", "r²SCAN": 0.292, "LAK": 0.291, "HSE06": 0.294}, {"note": "Its form is shallow in r²SCAN, and may ionise in a larger cell. Its form lies over another that a wider search found at its site. Its form is of a sort that in HSE06 is almost never as stable as charge +1, except in Ga-rich films with no In.", "r²SCAN": 0.191, "LAK": 0.189, "HSE06": 0.192}, {"note": "Its form is of a sort that in HSE06 is almost never as stable as charge +1, except in Ga-rich films with no In.", "r²SCAN": 0.206, "LAK": 0.203, "HSE06": 0.207}, {"note": "Its form is shallow in r²SCAN, and may ionise in a larger cell. Its form is of a sort that in HSE06 is almost never as stable as charge +1, except in Ga-rich films with no In.", "r²SCAN": 0.235, "LAK": 0.233, "HSE06": 0.236}, {"note": "Its form is shallow in r²SCAN, and may ionise in a larger cell. Its form leaves a lasting rearrangement of the film. Its form is of a sort that in HSE06 is almost never as stable as charge +1, except in Ga-rich films with no In. Its form relaxes to another structure in HSE06.", "r²SCAN": 0.266, "LAK": 0.265, "HSE06": 0.268}, {"note": "Its form leaves a lasting rearrangement of the film. Its form is of a sort that in HSE06 is almost never as stable as charge +1, except in Ga-rich films with no In.", "r²SCAN": 0.267, "LAK": 0.266, "HSE06": 0.269}, {"note": "Its form is shallow in r²SCAN, and may ionise in a larger cell. Its form leaves a lasting rearrangement of the film. Its form is of a sort that in HSE06 is almost never as stable as charge +1, except in Ga-rich films with no In.", "r²SCAN": 0.141, "LAK": 0.135, "HSE06": 0.14}, {"note": "Its form is of a sort that in HSE06 is almost never as stable as charge +1, except in Ga-rich films with no In.", "r²SCAN": 0.143, "LAK": 0.137, "HSE06": 0.143}, {"note": "Its form leaves a lasting rearrangement of the film. Its form is of a sort that in HSE06 is almost never as stable as charge +1, except in Ga-rich films with no In.", "r²SCAN": 0.174, "LAK": 0.171, "HSE06": 0.175}, {"note": "Its form is shallow in r²SCAN, and may ionise in a larger cell. Its form leaves a lasting rearrangement of the film. Its form lies over another that a wider search found at its site. Its form is of a sort that in HSE06 is almost never as stable as charge +1, except in Ga-rich films with no In.", "r²SCAN": 0.283, "LAK": 0.283}, {"note": "Its form leaves a lasting rearrangement of the film. Its form is of a sort that in HSE06 is almost never as stable as charge +1, except in Ga-rich films with no In.", "r²SCAN": 0.187, "LAK": 0.184, "HSE06": 0.187}, {"note": "Its form is shallow in r²SCAN, and may ionise in a larger cell. Its form is of a sort that in HSE06 is almost never as stable as charge +1, except in Ga-rich films with no In.", "r²SCAN": 0.271, "LAK": 0.271, "HSE06": 0.273}, {"note": "Its form is shallow in r²SCAN, and may ionise in a larger cell. Its form leaves a lasting rearrangement of the film. Its form is of a sort that in HSE06 is almost never as stable as charge +1, except in Ga-rich films with no In.", "r²SCAN": 0.257, "LAK": 0.256, "HSE06": 0.258}, {"note": "Its form is shallow in r²SCAN, and may ionise in a larger cell. Its form is of a sort that in HSE06 is almost never as stable as charge +1, except in Ga-rich films with no In."}, {"note": "Its form is shallow in r²SCAN, and may ionise in a larger cell. Its form lies over another that a wider search found at its site. Its form is of a sort that in HSE06 is almost never as stable as charge +1, except in Ga-rich films with no In.", "r²SCAN": 0.152, "LAK": 0.148, "HSE06": 0.152}, {"note": "Its form is shallow in r²SCAN, and may ionise in a larger cell. Its form is of a sort that in HSE06 is almost never as stable as charge +1, except in Ga-rich films with no In.", "r²SCAN": 0.247, "LAK": 0.244, "HSE06": 0.248}, {"note": "Its form is shallow in r²SCAN, and may ionise in a larger cell. Its form is of a sort that in HSE06 is almost never as stable as charge +1, except in Ga-rich films with no In.", "r²SCAN": 0.243, "LAK": 0.243, "HSE06": 0.245}, {"note": "Its form is shallow in r²SCAN, and may ionise in a larger cell. Its form lies over another that a wider search found at its site. Its form is of a sort that in HSE06 is almost never as stable as charge +1, except in Ga-rich films with no In.", "r²SCAN": 0.262, "LAK": 0.261, "HSE06": 0.263}, {"note": "Its form is shallow in r²SCAN, and may ionise in a larger cell. Its form is of a sort that in HSE06 is almost never as stable as charge +1, except in Ga-rich films with no In.", "r²SCAN": 0.279, "LAK": 0.279, "HSE06": 0.281}, {"note": "Its form is shallow in r²SCAN, and may ionise in a larger cell. Its form leaves a lasting rearrangement of the film. Its form is of a sort that in HSE06 is almost never as stable as charge +1, except in Ga-rich films with no In.", "r²SCAN": 0.267, "LAK": 0.266, "HSE06": 0.268}, {"note": "Its form is shallow in r²SCAN, and may ionise in a larger cell. Its form lies over another that a wider search found at its site. Its form is of a sort that in HSE06 is almost never as stable as charge +1, except in Ga-rich films with no In.", "r²SCAN": 0.177, "LAK": 0.174, "HSE06": 0.178}, {"note": "Its form is shallow in r²SCAN, and may ionise in a larger cell. Its form lies over another that a wider search found at its site. Its form is of a sort that in HSE06 is almost never as stable as charge +1, except in Ga-rich films with no In.", "r²SCAN": 0.258, "LAK": 0.258, "HSE06": 0.26}, {"note": "Its form is shallow in r²SCAN, and may ionise in a larger cell. Its form leaves a lasting rearrangement of the film. Its form is of a sort that in HSE06 is almost never as stable as charge +1, except in Ga-rich films with no In.", "r²SCAN": 0.239, "LAK": 0.238, "HSE06": 0.239}, {"note": "Its form is shallow in r²SCAN, and may ionise in a larger cell. Its form leaves a lasting rearrangement of the film. Its form is of a sort that in HSE06 is almost never as stable as charge +1, except in Ga-rich films with no In.", "r²SCAN": 0.21, "LAK": 0.208, "HSE06": 0.211}]}, {"quantity": "the size of ¹¹⁵In's C_Q at the most changed metal within 4 Å at charge +1, in MHz", "methods_and_checks": ["Plane-wave PAW DFT in VASP 6.6.1, with the potentials In_d, Ga_d_GW, Zn, O and H, at 450 eV, in a periodic amorphous cell of about 72 metal atoms, made self-consistent at the one k-point (¼, ¼, ¼). Each run begins with a rough one in PBEsol, which in a charged cell gives a BRMIX warning, as it starts from neutral atoms. Every run is a single point at a structure that r²SCAN relaxed in our DFT code, in a cell that a learned potential had quenched. A defect's structure is a minimum from a search about one site. It needn't be the lowest there, nor its charge the stable one. The cell has one defect for about 100 O, and a uniform background cancels any charge. Its O are matched to the perfect film's by the least movement, which also names any vacant site, and a distance from the defect is from the nearest of that site and its H. r²SCAN and LAK are meta-GGAs, and HSE06 is a screened hybrid. A quadrupole coupling, as NMR sees it, is C_Q = eQV_zz/h, where V_zz is the largest principal value in size of the electric field gradient at the nucleus, with the atoms at rest and no spin. η is that tensor's asymmetry, from 0 to 1, and near 1 the sign of C_Q means little. Q is 2.85783 for ²H, −25.58 for ¹⁷O, 772 for ¹¹⁵In, 107 for ⁷¹Ga and 122 for ⁶⁷Zn, in mb (Pyykkö, Mol. Phys. 116, 1328, 2018), the last good to 8%. The cores are frozen, so their polarisation is left out. The atoms described are any H, any hydroxyl's O, the nearest metal to any H on metal and, where electrons are trapped, the nearby metal or pair of metals whose spheres gain most s electrons in r²SCAN. Beside an H, those must also match the metals that hold the electrons in our DFT code. If that leaves no O or no metal, the most changed one is added, which is that within 4 Å whose 1s level the defect moves most, up or down. In, Ga and Zn count as bonded to O within 2.65, 2.35 and 2.5 Å, and to H within 2.45, 2.2 and 2.25, and H to O within 1.3. Against PySCF's r²SCAN with all electrons in 11 small molecules, the gradients at In, Ga and Zn were on average 10 to 12% too small with the usual potentials, and 2 to 4% with semicore ones, which free the next s and p shells. With either they were about 4% too small at O, and 3% too large at H. In four cells of amorphous InGaZnO₄, semicore potentials raised In's by 10%, Ga's by 9% and Zn's by 4%. No value here is corrected for that. In five defects' cells with the usual potentials, a cutoff of 600 eV or four k-points moved an element's in r²SCAN by under 1% on average. No larger cell was tried, and no second code has repeated a film. Against seven measured couplings of Zn, Ga and O in crystalline oxides and hydroxides, r²SCAN's median miss was 20%, which misses our bar of 15%, LAK's 20% and HSE06's 18%. r²SCAN's were 20 to 26% too small at three Ga, 43% at the one Zn, and up to 17% too large at three O. With semicore potentials, which we tried afterwards, its median miss was 18%. We found none at In or H, or in a film."], "members": [{"member": "cell 1, site 74, In 18 (6 O)", "note": "Its form leaves a lasting rearrangement of the film.", "r²SCAN": 127.0, "LAK": 127.0, "HSE06": 131.0}, {"member": "cell 1, site 76, In 1 (6 O)", "note": "Its form leaves a lasting rearrangement of the film.", "r²SCAN": 173.0, "LAK": 172.0, "HSE06": 181.0}, {"member": "cell 1, site 97, In 31 (6 O)", "note": "Its form leaves a lasting rearrangement of the film.", "r²SCAN": 55.0, "LAK": 56.0, "HSE06": 57.0}, {"member": "cell 2, site 93, In 10 (6 O)", "r²SCAN": 66.0, "LAK": 66.0, "HSE06": 69.0}, {"member": "cell 3, site 123, In 6 (5 O)", "r²SCAN": 225.0, "LAK": 223.0, "HSE06": 237.0}, {"member": "cell 3, site 139, In 31 (5 O)", "note": "Its form leaves a lasting rearrangement of the film.", "r²SCAN": 208.0, "LAK": 207.0, "HSE06": 218.0}, {"member": "cell 3, site 153, In 8 (5 O)", "note": "Its form leaves a lasting rearrangement of the film.", "r²SCAN": 197.0, "LAK": 196.0, "HSE06": 210.0}, {"member": "cell 4, site 109, In 10 (5 O)", "note": "Its form leaves a lasting rearrangement of the film.", "r²SCAN": 323.0, "LAK": 318.0, "HSE06": 341.0}, {"r²SCAN": 261.0, "LAK": 260.0, "HSE06": 277.0}, {"LAK": 150.0, "HSE06": 158.0}, {"member": "cell 6, site 82, In 6 (6 O)", "note": "Its form lies over another that a wider search found at its site.", "r²SCAN": 299.0, "LAK": 296.0, "HSE06": 317.0}, {"member": "cell 6, site 82, from a later search, In 6 (6 O)", "note": "Its form leaves a lasting rearrangement of the film.", "r²SCAN": 296.0, "LAK": 296.0, "HSE06": 314.0}, {"member": "cell 7, site 131, In 10 (6 O)", "r²SCAN": 227.0, "LAK": 224.0, "HSE06": 239.0}, {"r²SCAN": 266.0, "LAK": 264.0, "HSE06": 282.0}]}, {"quantity": "the size of ¹¹⁵In's C_Q at the nearest metal to an H on metal at charge −1, in MHz", "methods_and_checks": ["Plane-wave PAW DFT in VASP 6.6.1, with the potentials In_d, Ga_d_GW, Zn, O and H, at 450 eV, in a periodic amorphous cell of about 72 metal atoms, made self-consistent at the one k-point (¼, ¼, ¼). Each run begins with a rough one in PBEsol, which in a charged cell gives a BRMIX warning, as it starts from neutral atoms. Every run is a single point at a structure that r²SCAN relaxed in our DFT code, in a cell that a learned potential had quenched. A defect's structure is a minimum from a search about one site. It needn't be the lowest there, nor its charge the stable one. The cell has one defect for about 100 O, and a uniform background cancels any charge. Its O are matched to the perfect film's by the least movement, which also names any vacant site, and a distance from the defect is from the nearest of that site and its H. r²SCAN and LAK are meta-GGAs, and HSE06 is a screened hybrid. A quadrupole coupling, as NMR sees it, is C_Q = eQV_zz/h, where V_zz is the largest principal value in size of the electric field gradient at the nucleus, with the atoms at rest and no spin. η is that tensor's asymmetry, from 0 to 1, and near 1 the sign of C_Q means little. Q is 2.85783 for ²H, −25.58 for ¹⁷O, 772 for ¹¹⁵In, 107 for ⁷¹Ga and 122 for ⁶⁷Zn, in mb (Pyykkö, Mol. Phys. 116, 1328, 2018), the last good to 8%. The cores are frozen, so their polarisation is left out. The atoms described are any H, any hydroxyl's O, the nearest metal to any H on metal and, where electrons are trapped, the nearby metal or pair of metals whose spheres gain most s electrons in r²SCAN. Beside an H, those must also match the metals that hold the electrons in our DFT code. If that leaves no O or no metal, the most changed one is added, which is that within 4 Å whose 1s level the defect moves most, up or down. In, Ga and Zn count as bonded to O within 2.65, 2.35 and 2.5 Å, and to H within 2.45, 2.2 and 2.25, and H to O within 1.3. Against PySCF's r²SCAN with all electrons in 11 small molecules, the gradients at In, Ga and Zn were on average 10 to 12% too small with the usual potentials, and 2 to 4% with semicore ones, which free the next s and p shells. With either they were about 4% too small at O, and 3% too large at H. In four cells of amorphous InGaZnO₄, semicore potentials raised In's by 10%, Ga's by 9% and Zn's by 4%. No value here is corrected for that. In five defects' cells with the usual potentials, a cutoff of 600 eV or four k-points moved an element's in r²SCAN by under 1% on average. No larger cell was tried, and no second code has repeated a film. Against seven measured couplings of Zn, Ga and O in crystalline oxides and hydroxides, r²SCAN's median miss was 20%, which misses our bar of 15%, LAK's 20% and HSE06's 18%. r²SCAN's were 20 to 26% too small at three Ga, 43% at the one Zn, and up to 17% too large at three O. With semicore potentials, which we tried afterwards, its median miss was 18%. We found none at In or H, or in a film."], "members": [{"member": "cell 1, site 74, In 23 (4 O and 1 H)", "note": "Its form is of a sort that usually isn't the lowest at this charge.", "r²SCAN": 416.0, "LAK": 413.0, "HSE06": 435.0}, {"member": "cell 2, site 108, In 29 (4 O and 1 H)", "note": "Its form is of a sort that usually isn't the lowest at this charge.", "r²SCAN": 154.0}, {"member": "cell 2, site 75, In 17 (3 O and 1 H)", "note": "Its form is of a sort that usually isn't the lowest at this charge.", "r²SCAN": 147.0, "LAK": 147.0, "HSE06": 154.0}, {"member": "cell 3, site 139, In 0 (5 O and 1 H)", "note": "Its form is of a sort that usually isn't the lowest at this charge.", "r²SCAN": 324.0, "LAK": 326.0, "HSE06": 342.0}, {"member": "cell 4, site 126, In 14 (5 O and 1 H)", "note": "Its form is of a sort that usually isn't the lowest at this charge.", "r²SCAN": 328.0, "LAK": 329.0, "HSE06": 342.0}, {"member": "cell 4, site 161, In 10 (4 O and 1 H)", "note": "Its form leaves a lasting rearrangement of the film. Its form is of a sort that usually isn't the lowest at this charge.", "r²SCAN": 226.0, "LAK": 225.0, "HSE06": 236.0}, {"member": "cell 5, site 127, In 2 (5 O and 1 H)", "note": "Its form lies over another that a wider search found at its site. Its form is of a sort that usually isn't the lowest at this charge.", "r²SCAN": 326.0, "LAK": 321.0, "HSE06": 341.0}, {"note": "Its form leaves a lasting rearrangement of the film. Its form is of a sort that usually isn't the lowest at this charge.", "r²SCAN": 243.0, "LAK": 241.0, "HSE06": 256.0}, {"member": "cell 5, site 97, In 18 (4 O and 1 H)", "note": "Its form is of a sort that usually isn't the lowest at this charge.", "r²SCAN": 185.0, "LAK": 184.0}, {"member": "cell 6, site 116, In 10 (5 O and 1 H)", "note": "Its form is of a sort that usually isn't the lowest at this charge.", "r²SCAN": 210.0, "LAK": 210.0, "HSE06": 219.0}, {"member": "cell 7, site 108, In 9 (5 O and 1 H)", "note": "Its form is of a sort that usually isn't the lowest at this charge. Its form relaxes to another structure in HSE06.", "r²SCAN": 211.0, "LAK": 209.0, "HSE06": 221.0}]}, {"quantity": "the size of ¹¹⁵In's C_Q at a metal with a share of the trapped electrons at charge −1 (with two electrons trapped on metals), in MHz", "methods_and_checks": ["Plane-wave PAW DFT in VASP 6.6.1, with the potentials In_d, Ga_d_GW, Zn, O and H, at 450 eV, in a periodic amorphous cell of about 72 metal atoms, made self-consistent at the one k-point (¼, ¼, ¼). Each run begins with a rough one in PBEsol, which in a charged cell gives a BRMIX warning, as it starts from neutral atoms. Every run is a single point at a structure that r²SCAN relaxed in our DFT code, in a cell that a learned potential had quenched. A defect's structure is a minimum from a search about one site. It needn't be the lowest there, nor its charge the stable one. The cell has one defect for about 100 O, and a uniform background cancels any charge. Its O are matched to the perfect film's by the least movement, which also names any vacant site, and a distance from the defect is from the nearest of that site and its H. r²SCAN and LAK are meta-GGAs, and HSE06 is a screened hybrid. A quadrupole coupling, as NMR sees it, is C_Q = eQV_zz/h, where V_zz is the largest principal value in size of the electric field gradient at the nucleus, with the atoms at rest and no spin. η is that tensor's asymmetry, from 0 to 1, and near 1 the sign of C_Q means little. Q is 2.85783 for ²H, −25.58 for ¹⁷O, 772 for ¹¹⁵In, 107 for ⁷¹Ga and 122 for ⁶⁷Zn, in mb (Pyykkö, Mol. Phys. 116, 1328, 2018), the last good to 8%. The cores are frozen, so their polarisation is left out. The atoms described are any H, any hydroxyl's O, the nearest metal to any H on metal and, where electrons are trapped, the nearby metal or pair of metals whose spheres gain most s electrons in r²SCAN. Beside an H, those must also match the metals that hold the electrons in our DFT code. If that leaves no O or no metal, the most changed one is added, which is that within 4 Å whose 1s level the defect moves most, up or down. In, Ga and Zn count as bonded to O within 2.65, 2.35 and 2.5 Å, and to H within 2.45, 2.2 and 2.25, and H to O within 1.3. Against PySCF's r²SCAN with all electrons in 11 small molecules, the gradients at In, Ga and Zn were on average 10 to 12% too small with the usual potentials, and 2 to 4% with semicore ones, which free the next s and p shells. With either they were about 4% too small at O, and 3% too large at H. In four cells of amorphous InGaZnO₄, semicore potentials raised In's by 10%, Ga's by 9% and Zn's by 4%. No value here is corrected for that. In five defects' cells with the usual potentials, a cutoff of 600 eV or four k-points moved an element's in r²SCAN by under 1% on average. No larger cell was tried, and no second code has repeated a film. Against seven measured couplings of Zn, Ga and O in crystalline oxides and hydroxides, r²SCAN's median miss was 20%, which misses our bar of 15%, LAK's 20% and HSE06's 18%. r²SCAN's were 20 to 26% too small at three Ga, 43% at the one Zn, and up to 17% too large at three O. With semicore potentials, which we tried afterwards, its median miss was 18%. We found none at In or H, or in a film."], "members": [{"member": "cell 1, site 74, In 4 (4 O)", "note": "Its form leaves a lasting rearrangement of the film. Its form is of a sort that in HSE06 is almost never as stable as charge +1, except in Ga-rich films with no In.", "r²SCAN": 125.0, "LAK": 133.0, "HSE06": 133.0}, {"member": "cell 1, site 76, In 12 (5 O)", "note": "Its form is shallow in r²SCAN, and may ionise in a larger cell. Its form is of a sort that in HSE06 is almost never as stable as charge +1, except in Ga-rich films with no In."}, {"member": "cell 1, site 76, In 17 (5 O)", "note": "Its form is shallow in r²SCAN, and may ionise in a larger cell. Its form is of a sort that in HSE06 is almost never as stable as charge +1, except in Ga-rich films with no In."}, {"member": "cell 1, site 87, In 4 (3 O)", "note": "Its form is shallow in r²SCAN, and may ionise in a larger cell. Its form leaves a lasting rearrangement of the film. Its form is of a sort that in HSE06 is almost never as stable as charge +1, except in Ga-rich films with no In.", "r²SCAN": 425.0, "LAK": 438.0, "HSE06": 457.0}, {"member": "cell 1, site 97, In 4 (4 O)", "note": "Its form is shallow in r²SCAN, and may ionise in a larger cell. Its form leaves a lasting rearrangement of the film. Its form is of a sort that in HSE06 is almost never as stable as charge +1, except in Ga-rich films with no In.", "r²SCAN": 230.0, "LAK": 240.0, "HSE06": 248.0}, {"member": "cell 2, site 108, In 31 (4 O)", "note": "Its form is shallow in r²SCAN, and may ionise in a larger cell. Its form leaves a lasting rearrangement of the film. Its form is of a sort that in HSE06 is almost never as stable as charge +1, except in Ga-rich films with no In.", "r²SCAN": 386.0, "LAK": 398.0, "HSE06": 412.0}, {"note": "Its form is shallow in r²SCAN, and may ionise in a larger cell. Its form leaves a lasting rearrangement of the film. Its form is of a sort that in HSE06 is almost never as stable as charge +1, except in Ga-rich films with no In.", "r²SCAN": 175.0, "LAK": 186.0, "HSE06": 191.0}, {"note": "Its form is shallow in r²SCAN, and may ionise in a larger cell. Its form leaves a lasting rearrangement of the film. Its form is of a sort that in HSE06 is almost never as stable as charge +1, except in Ga-rich films with no In.", "r²SCAN": 185.0, "LAK": 186.0, "HSE06": 193.0}, {"member": "cell 2, site 75, In 17 (3 O)", "note": "Its form is shallow in r²SCAN, and may ionise in a larger cell. Its form leaves a lasting rearrangement of the film. Its form is of a sort that in HSE06 is almost never as stable as charge +1, except in Ga-rich films with no In.", "r²SCAN": 348.0, "LAK": 373.0, "HSE06": 374.0}, {"member": "cell 2, site 93, In 6 (4 O)", "note": "Its form is shallow in r²SCAN, and may ionise in a larger cell. Its form lies over another that a wider search found at its site. Its form is of a sort that in HSE06 is almost never as stable as charge +1, except in Ga-rich films with no In.", "r²SCAN": 343.0, "LAK": 357.0, "HSE06": 371.0}, {"member": "cell 3, site 123, In 10 (3 O)", "note": "Its form is of a sort that in HSE06 is almost never as stable as charge +1, except in Ga-rich films with no In.", "r²SCAN": 343.0, "LAK": 362.0, "HSE06": 361.0}, {"member": "cell 3, site 139, In 12 (4 O)", "note": "Its form is shallow in r²SCAN, and may ionise in a larger cell. Its form is of a sort that in HSE06 is almost never as stable as charge +1, except in Ga-rich films with no In.", "r²SCAN": 265.0, "LAK": 258.0, "HSE06": 277.0}, {"member": "cell 3, site 139, In 8 (3 O)", "note": "Its form is shallow in r²SCAN, and may ionise in a larger cell. Its form is of a sort that in HSE06 is almost never as stable as charge +1, except in Ga-rich films with no In.", "r²SCAN": 242.0, "LAK": 252.0, "HSE06": 258.0}, {"member": "cell 3, site 153, In 12 (5 O)", "note": "Its form is shallow in r²SCAN, and may ionise in a larger cell. Its form leaves a lasting rearrangement of the film. Its form is of a sort that in HSE06 is almost never as stable as charge +1, except in Ga-rich films with no In. Its form relaxes to another structure in HSE06.", "r²SCAN": 284.0, "LAK": 290.0, "HSE06": 302.0}, {"member": "cell 3, site 153, In 2 (4 O)", "note": "Its form is shallow in r²SCAN, and may ionise in a larger cell. Its form leaves a lasting rearrangement of the film. Its form is of a sort that in HSE06 is almost never as stable as charge +1, except in Ga-rich films with no In. Its form relaxes to another structure in HSE06.", "r²SCAN": 239.0, "LAK": 260.0, "HSE06": 261.0}, {"member": "cell 3, site 90, In 15 (4 O)", "note": "Its form leaves a lasting rearrangement of the film. Its form is of a sort that in HSE06 is almost never as stable as charge +1, except in Ga-rich films with no In.", "r²SCAN": 98.0, "LAK": 115.0, "HSE06": 110.0}, {"member": "cell 3, site 90, In 18 (4 O)", "note": "Its form leaves a lasting rearrangement of the film. Its form is of a sort that in HSE06 is almost never as stable as charge +1, except in Ga-rich films with no In.", "r²SCAN": 255.0, "LAK": 269.0, "HSE06": 270.0}, {"member": "cell 4, site 109, In 1 (5 O)", "note": "Its form is shallow in r²SCAN, and may ionise in a larger cell. Its form leaves a lasting rearrangement of the film. Its form is of a sort that in HSE06 is almost never as stable as charge +1, except in Ga-rich films with no In.", "r²SCAN": 237.0, "LAK": 232.0, "HSE06": 249.0}, {"member": "cell 4, site 109, In 15 (3 O)", "note": "Its form is shallow in r²SCAN, and may ionise in a larger cell. Its form leaves a lasting rearrangement of the film. Its form is of a sort that in HSE06 is almost never as stable as charge +1, except in Ga-rich films with no In.", "r²SCAN": 231.0, "LAK": 241.0, "HSE06": 249.0}, {"member": "cell 4, site 139, In 2 (4 O)", "note": "Its form leaves a lasting rearrangement of the film. Its form is of a sort that in HSE06 is almost never as stable as charge +1, except in Ga-rich films with no In.", "r²SCAN": 361.0, "LAK": 376.0, "HSE06": 381.0}, {"member": "cell 4, site 161, In 21 (3 O)", "note": "Its form is shallow in r²SCAN, and may ionise in a larger cell. Its form leaves a lasting rearrangement of the film. Its form lies over another that a wider search found at its site. Its form is of a sort that in HSE06 is almost never as stable as charge +1, except in Ga-rich films with no In.", "r²SCAN": 331.0, "LAK": 352.0, "HSE06": 357.0}, {"member": "cell 4, site 161, from a search of the whole cell, In 16 (4 O)", "note": "Its form leaves a lasting rearrangement of the film. Its form is of a sort that in HSE06 is almost never as stable as charge +1, except in Ga-rich films with no In.", "r²SCAN": 364.0, "LAK": 380.0, "HSE06": 387.0}, {"member": "cell 4, site 161, from a search of the whole cell, In 22 (4 O)", "note": "Its form leaves a lasting rearrangement of the film. Its form is of a sort that in HSE06 is almost never as stable as charge +1, except in Ga-rich films with no In.", "r²SCAN": 189.0, "LAK": 195.0, "HSE06": 199.0}, {"member": "cell 5, site 105, In 20 (3 O)", "note": "Its form is shallow in r²SCAN, and may ionise in a larger cell. Its form is of a sort that in HSE06 is almost never as stable as charge +1, except in Ga-rich films with no In.", "r²SCAN": 357.0, "LAK": 375.0, "HSE06": 397.0}, {"member": "cell 5, site 127, In 32 (4 O)", "note": "Its form is shallow in r²SCAN, and may ionise in a larger cell. Its form leaves a lasting rearrangement of the film. Its form is of a sort that in HSE06 is almost never as stable as charge +1, except in Ga-rich films with no In.", "LAK": 395.0, "HSE06": 403.0}, {"note": "Its form is shallow in r²SCAN, and may ionise in a larger cell. Its form is of a sort that in HSE06 is almost never as stable as charge +1, except in Ga-rich films with no In."}, {"member": "cell 5, site 97, In 21 (4 O)", "note": "Its form is shallow in r²SCAN, and may ionise in a larger cell. Its form lies over another that a wider search found at its site. Its form is of a sort that in HSE06 is almost never as stable as charge +1, except in Ga-rich films with no In.", "r²SCAN": 233.0, "LAK": 253.0, "HSE06": 256.0}, {"member": "cell 5, site 97, In 28 (5 O)", "note": "Its form is shallow in r²SCAN, and may ionise in a larger cell. Its form lies over another that a wider search found at its site. Its form is of a sort that in HSE06 is almost never as stable as charge +1, except in Ga-rich films with no In.", "r²SCAN": 241.0, "LAK": 253.0, "HSE06": 262.0}, {"member": "cell 6, site 116, In 10 (3 O)", "note": "Its form is shallow in r²SCAN, and may ionise in a larger cell. Its form is of a sort that in HSE06 is almost never as stable as charge +1, except in Ga-rich films with no In.", "r²SCAN": 265.0, "LAK": 276.0, "HSE06": 286.0}, {"member": "cell 6, site 132, In 33 (4 O)", "note": "Its form is shallow in r²SCAN, and may ionise in a larger cell. Its form is of a sort that in HSE06 is almost never as stable as charge +1, except in Ga-rich films with no In.", "r²SCAN": 141.0, "HSE06": 154.0}, {"note": "Its form is shallow in r²SCAN, and may ionise in a larger cell. Its form lies over another that a wider search found at its site. Its form is of a sort that in HSE06 is almost never as stable as charge +1, except in Ga-rich films with no In.", "r²SCAN": 306.0, "LAK": 308.0, "HSE06": 324.0}, {"member": "cell 6, site 82, In 24 (3 O)", "note": "Its form is shallow in r²SCAN, and may ionise in a larger cell. Its form is of a sort that in HSE06 is almost never as stable as charge +1, except in Ga-rich films with no In.", "r²SCAN": 233.0, "LAK": 240.0, "HSE06": 249.0}, {"member": "cell 7, site 108, In 19 (3 O)", "note": "Its form is shallow in r²SCAN, and may ionise in a larger cell. Its form leaves a lasting rearrangement of the film. Its form is of a sort that in HSE06 is almost never as stable as charge +1, except in Ga-rich films with no In.", "LAK": 195.0}, {"member": "cell 7, site 108, In 35 (4 O)", "note": "Its form is shallow in r²SCAN, and may ionise in a larger cell. Its form leaves a lasting rearrangement of the film. Its form is of a sort that in HSE06 is almost never as stable as charge +1, except in Ga-rich films with no In.", "r²SCAN": 197.0, "LAK": 195.0, "HSE06": 211.0}, {"member": "cell 7, site 131, In 6 (4 O)", "note": "Its form is shallow in r²SCAN, and may ionise in a larger cell. Its form lies over another that a wider search found at its site. Its form is of a sort that in HSE06 is almost never as stable as charge +1, except in Ga-rich films with no In.", "LAK": 134.0, "HSE06": 142.0}, {"member": "cell 7, site 147, In 32 (5 O)", "note": "Its form is shallow in r²SCAN, and may ionise in a larger cell. Its form lies over another that a wider search found at its site. Its form is of a sort that in HSE06 is almost never as stable as charge +1, except in Ga-rich films with no In.", "r²SCAN": 353.0, "HSE06": 382.0}, {"member": "cell 7, site 147, from a search of the whole cell, In 25 (4 O)", "note": "Its form is shallow in r²SCAN, and may ionise in a larger cell. Its form leaves a lasting rearrangement of the film. Its form is of a sort that in HSE06 is almost never as stable as charge +1, except in Ga-rich films with no In.", "r²SCAN": 231.0, "LAK": 248.0, "HSE06": 247.0}, {"note": "Its form is shallow in r²SCAN, and may ionise in a larger cell. Its form leaves a lasting rearrangement of the film. Its form is of a sort that in HSE06 is almost never as stable as charge +1, except in Ga-rich films with no In.", "r²SCAN": 260.0, "LAK": 267.0, "HSE06": 280.0}]}, {"quantity": "the size of ¹⁷O's C_Q at the most changed O within 4 Å at charge −1, in MHz", "methods_and_checks": ["Plane-wave PAW DFT in VASP 6.6.1, with the potentials In_d, Ga_d_GW, Zn, O and H, at 450 eV, in a periodic amorphous cell of about 72 metal atoms, made self-consistent at the one k-point (¼, ¼, ¼). Each run begins with a rough one in PBEsol, which in a charged cell gives a BRMIX warning, as it starts from neutral atoms. Every run is a single point at a structure that r²SCAN relaxed in our DFT code, in a cell that a learned potential had quenched. A defect's structure is a minimum from a search about one site. It needn't be the lowest there, nor its charge the stable one. The cell has one defect for about 100 O, and a uniform background cancels any charge. Its O are matched to the perfect film's by the least movement, which also names any vacant site, and a distance from the defect is from the nearest of that site and its H. r²SCAN and LAK are meta-GGAs, and HSE06 is a screened hybrid. A quadrupole coupling, as NMR sees it, is C_Q = eQV_zz/h, where V_zz is the largest principal value in size of the electric field gradient at the nucleus, with the atoms at rest and no spin. η is that tensor's asymmetry, from 0 to 1, and near 1 the sign of C_Q means little. Q is 2.85783 for ²H, −25.58 for ¹⁷O, 772 for ¹¹⁵In, 107 for ⁷¹Ga and 122 for ⁶⁷Zn, in mb (Pyykkö, Mol. Phys. 116, 1328, 2018), the last good to 8%. The cores are frozen, so their polarisation is left out. The atoms described are any H, any hydroxyl's O, the nearest metal to any H on metal and, where electrons are trapped, the nearby metal or pair of metals whose spheres gain most s electrons in r²SCAN. Beside an H, those must also match the metals that hold the electrons in our DFT code. If that leaves no O or no metal, the most changed one is added, which is that within 4 Å whose 1s level the defect moves most, up or down. In, Ga and Zn count as bonded to O within 2.65, 2.35 and 2.5 Å, and to H within 2.45, 2.2 and 2.25, and H to O within 1.3. Against PySCF's r²SCAN with all electrons in 11 small molecules, the gradients at In, Ga and Zn were on average 10 to 12% too small with the usual potentials, and 2 to 4% with semicore ones, which free the next s and p shells. With either they were about 4% too small at O, and 3% too large at H. In four cells of amorphous InGaZnO₄, semicore potentials raised In's by 10%, Ga's by 9% and Zn's by 4%. No value here is corrected for that. In five defects' cells with the usual potentials, a cutoff of 600 eV or four k-points moved an element's in r²SCAN by under 1% on average. No larger cell was tried, and no second code has repeated a film. Against seven measured couplings of Zn, Ga and O in crystalline oxides and hydroxides, r²SCAN's median miss was 20%, which misses our bar of 15%, LAK's 20% and HSE06's 18%. r²SCAN's were 20 to 26% too small at three Ga, 43% at the one Zn, and up to 17% too large at three O. With semicore potentials, which we tried afterwards, its median miss was 18%. We found none at In or H, or in a film."], "members": [{"member": "cell 1, site 74, O 101 (In2Zn2)", "note": "Its form is of a sort that usually isn't the lowest at this charge.", "r²SCAN": 1.4, "LAK": 1.38, "HSE06": 1.42}, {"member": "cell 1, site 76, O 150 (In3)", "note": "Its form is of a sort that usually isn't the lowest at this charge.", "r²SCAN": 4.19, "LAK": 3.81, "HSE06": 4.48}, {"member": "cell 1, site 87, O 150 (In3)", "note": "Its form leaves a lasting rearrangement of the film. Its form is of a sort that usually isn't the lowest at this charge.", "r²SCAN": 3.57, "LAK": 3.36, "HSE06": 3.75}, {"member": "cell 1, site 97, O 103 (In2Zn2)", "note": "Its form leaves a lasting rearrangement of the film. Its form is of a sort that usually isn't the lowest at this charge.", "r²SCAN": 2.37, "LAK": 2.23, "HSE06": 2.5}, {"member": "cell 2, site 108, O 108 (In3Zn)", "note": "Its form is of a sort that usually isn't the lowest at this charge.", "r²SCAN": 3.31, "LAK": 3.11, "HSE06": 3.5}, {"note": "Its form leaves a lasting rearrangement of the film. Its form is of a sort that usually isn't the lowest at this charge."}, {"member": "cell 2, site 75, O 115 (In4)", "note": "Its form is of a sort that usually isn't the lowest at this charge.", "r²SCAN": 2.53, "LAK": 2.34, "HSE06": 2.75}, {"note": "Its form leaves a lasting rearrangement of the film. Its form is of a sort that usually isn't the lowest at this charge.", "r²SCAN": 1.84, "LAK": 1.73, "HSE06": 2.01}, {"member": "cell 3, site 123, O 142 (InZn3)", "note": "Its form is of a sort that usually isn't the lowest at this charge.", "r²SCAN": 2.78, "LAK": 2.7, "HSE06": 2.89}, {"member": "cell 3, site 139, O 129 (In2Zn2)", "note": "Its form is of a sort that usually isn't the lowest at this charge.", "r²SCAN": 2.34, "LAK": 2.22, "HSE06": 2.55}, {"member": "cell 3, site 153, O 153 (In2Zn)", "note": "Its form is of a sort that usually isn't the lowest at this charge.", "LAK": 5.65, "HSE06": 6.18}, {"member": "cell 3, site 90, O 131 (Zn4)", "note": "Its form is shallow in r²SCAN, and may ionise in a larger cell. Its form is of a sort that usually isn't the lowest at this charge.", "r²SCAN": 2.33, "LAK": 2.3, "HSE06": 2.42}, {"member": "cell 4, site 109, O 157 (In2Zn2)", "note": "Its form is of a sort that usually isn't the lowest at this charge.", "r²SCAN": 2.96, "LAK": 2.84, "HSE06": 3.04}, {"member": "cell 4, site 126, O 84 (In2Zn)", "note": "Its form is of a sort that usually isn't the lowest at this charge.", "r²SCAN": 5.3, "LAK": 5.01, "HSE06": 5.56}, {"member": "cell 4, site 139, O 141 (InZn3)", "note": "Its form is of a sort that usually isn't the lowest at this charge.", "r²SCAN": 2.59, "LAK": 2.5, "HSE06": 2.68}, {"member": "cell 4, site 161, O 72 (In3Zn)", "note": "Its form leaves a lasting rearrangement of the film. Its form is of a sort that usually isn't the lowest at this charge.", "r²SCAN": 3.31, "LAK": 3.04, "HSE06": 3.5}, {"member": "cell 5, site 105, O 76 (InZn2)", "note": "Its form is of a sort that usually isn't the lowest at this charge.", "r²SCAN": 4.57, "LAK": 4.22, "HSE06": 4.76}, {"member": "cell 5, site 127, O 125 (In3)", "note": "Its form lies over another that a wider search found at its site. Its form is of a sort that usually isn't the lowest at this charge.", "r²SCAN": 5.64, "LAK": 5.16}, {"member": "cell 5, site 127, from a later search, O 100 (InZn3)", "note": "Its form leaves a lasting rearrangement of the film. Its form is of a sort that usually isn't the lowest at this charge.", "r²SCAN": 2.44, "LAK": 2.29, "HSE06": 2.58}, {"note": "Its form leaves a lasting rearrangement of the film. Its form is of a sort that usually isn't the lowest at this charge.", "r²SCAN": 5.2, "LAK": 4.8, "HSE06": 5.48}, {"member": "cell 5, site 97, O 161 (In3)", "note": "Its form is of a sort that usually isn't the lowest at this charge.", "r²SCAN": 3.68, "LAK": 3.33, "HSE06": 3.93}, {"member": "cell 6, site 116, O 147 (In2Zn2)", "note": "Its form is of a sort that usually isn't the lowest at this charge.", "r²SCAN": 5.02, "LAK": 4.83, "HSE06": 5.16}, {"member": "cell 6, site 132, O 112 (InZn3)", "note": "Its form is of a sort that usually isn't the lowest at this charge.", "r²SCAN": 3.06, "LAK": 2.82, "HSE06": 3.24}, {"note": "Its form leaves a lasting rearrangement of the film. Its form is of a sort that usually isn't the lowest at this charge.", "r²SCAN": 4.1, "LAK": 3.86, "HSE06": 4.32}, {"member": "cell 6, site 82, O 82 (In3)", "note": "Its form is of a sort that usually isn't the lowest at this charge.", "r²SCAN": 5.3, "LAK": 4.86, "HSE06": 5.63}, {"member": "cell 7, site 108, O 138 (InZn3)", "note": "Its form is of a sort that usually isn't the lowest at this charge. Its form relaxes to another structure in HSE06.", "r²SCAN": 2.55, "LAK": 2.47, "HSE06": 2.54}, {"member": "cell 7, site 131, O 154 (InZn3)", "note": "Its form leaves a lasting rearrangement of the film. Its form is of a sort that usually isn't the lowest at this charge.", "r²SCAN": 2.31, "LAK": 2.17, "HSE06": 2.4}, {"member": "cell 7, site 147, O 132 (InZn3)", "note": "Its form leaves a lasting rearrangement of the film. Its form is of a sort that usually isn't the lowest at this charge.", "r²SCAN": 3.83, "LAK": 3.57, "HSE06": 4.01}, {"note": "Its form leaves a lasting rearrangement of the film. Its form is of a sort that usually isn't the lowest at this charge.", "r²SCAN": 4.58, "LAK": 4.15, "HSE06": 4.83}]}, {"quantity": "the size of ¹⁷O's C_Q at a hydroxyl's O at charge −1 (with two electrons trapped on metals), in MHz", "methods_and_checks": ["Plane-wave PAW DFT in VASP 6.6.1, with the potentials In_d, Ga_d_GW, Zn, O and H, at 450 eV, in a periodic amorphous cell of about 72 metal atoms, made self-consistent at the one k-point (¼, ¼, ¼). Each run begins with a rough one in PBEsol, which in a charged cell gives a BRMIX warning, as it starts from neutral atoms. Every run is a single point at a structure that r²SCAN relaxed in our DFT code, in a cell that a learned potential had quenched. A defect's structure is a minimum from a search about one site. It needn't be the lowest there, nor its charge the stable one. The cell has one defect for about 100 O, and a uniform background cancels any charge. Its O are matched to the perfect film's by the least movement, which also names any vacant site, and a distance from the defect is from the nearest of that site and its H. r²SCAN and LAK are meta-GGAs, and HSE06 is a screened hybrid. A quadrupole coupling, as NMR sees it, is C_Q = eQV_zz/h, where V_zz is the largest principal value in size of the electric field gradient at the nucleus, with the atoms at rest and no spin. η is that tensor's asymmetry, from 0 to 1, and near 1 the sign of C_Q means little. Q is 2.85783 for ²H, −25.58 for ¹⁷O, 772 for ¹¹⁵In, 107 for ⁷¹Ga and 122 for ⁶⁷Zn, in mb (Pyykkö, Mol. Phys. 116, 1328, 2018), the last good to 8%. The cores are frozen, so their polarisation is left out. The atoms described are any H, any hydroxyl's O, the nearest metal to any H on metal and, where electrons are trapped, the nearby metal or pair of metals whose spheres gain most s electrons in r²SCAN. Beside an H, those must also match the metals that hold the electrons in our DFT code. If that leaves no O or no metal, the most changed one is added, which is that within 4 Å whose 1s level the defect moves most, up or down. In, Ga and Zn count as bonded to O within 2.65, 2.35 and 2.5 Å, and to H within 2.45, 2.2 and 2.25, and H to O within 1.3. Against PySCF's r²SCAN with all electrons in 11 small molecules, the gradients at In, Ga and Zn were on average 10 to 12% too small with the usual potentials, and 2 to 4% with semicore ones, which free the next s and p shells. With either they were about 4% too small at O, and 3% too large at H. In four cells of amorphous InGaZnO₄, semicore potentials raised In's by 10%, Ga's by 9% and Zn's by 4%. No value here is corrected for that. In five defects' cells with the usual potentials, a cutoff of 600 eV or four k-points moved an element's in r²SCAN by under 1% on average. No larger cell was tried, and no second code has repeated a film. Against seven measured couplings of Zn, Ga and O in crystalline oxides and hydroxides, r²SCAN's median miss was 20%, which misses our bar of 15%, LAK's 20% and HSE06's 18%. r²SCAN's were 20 to 26% too small at three Ga, 43% at the one Zn, and up to 17% too large at three O. With semicore potentials, which we tried afterwards, its median miss was 18%. We found none at In or H, or in a film."], "members": [{"member": "cell 1, site 74, O 73 (In3)", "note": "Its form leaves a lasting rearrangement of the film. Its form is of a sort that in HSE06 is almost never as stable as charge +1, except in Ga-rich films with no In.", "r²SCAN": 5.46, "LAK": 5.79, "HSE06": 5.39}, {"note": "Its form is shallow in r²SCAN, and may ionise in a larger cell. Its form is of a sort that in HSE06 is almost never as stable as charge +1, except in Ga-rich films with no In."}, {"member": "cell 1, site 87, O 84 (Zn3)", "note": "Its form is shallow in r²SCAN, and may ionise in a larger cell. Its form leaves a lasting rearrangement of the film. Its form is of a sort that in HSE06 is almost never as stable as charge +1, except in Ga-rich films with no In.", "r²SCAN": 5.87, "LAK": 6.17, "HSE06": 5.93}, {"member": "cell 1, site 97, O 73 (In2Zn)", "note": "Its form is shallow in r²SCAN, and may ionise in a larger cell. Its form leaves a lasting rearrangement of the film. Its form is of a sort that in HSE06 is almost never as stable as charge +1, except in Ga-rich films with no In.", "r²SCAN": 4.01, "LAK": 4.33, "HSE06": 4.03}, {"member": "cell 2, site 108, O 79 (In3)", "note": "Its form is shallow in r²SCAN, and may ionise in a larger cell. Its form leaves a lasting rearrangement of the film. Its form is of a sort that in HSE06 is almost never as stable as charge +1, except in Ga-rich films with no In.", "LAK": 6.06, "HSE06": 5.79}, {"note": "Its form is shallow in r²SCAN, and may ionise in a larger cell. Its form leaves a lasting rearrangement of the film. Its form is of a sort that in HSE06 is almost never as stable as charge +1, except in Ga-rich films with no In.", "r²SCAN": 2.87, "LAK": 3.02, "HSE06": 2.93}, {"member": "cell 2, site 75, O 113 (In2Zn)", "note": "Its form is shallow in r²SCAN, and may ionise in a larger cell. Its form leaves a lasting rearrangement of the film. Its form is of a sort that in HSE06 is almost never as stable as charge +1, except in Ga-rich films with no In.", "r²SCAN": 6.53, "LAK": 6.79, "HSE06": 6.52}, {"member": "cell 2, site 93, O 130 (InZn)", "note": "Its form is shallow in r²SCAN, and may ionise in a larger cell. Its form lies over another that a wider search found at its site. Its form is of a sort that in HSE06 is almost never as stable as charge +1, except in Ga-rich films with no In.", "r²SCAN": 3.33, "LAK": 3.46, "HSE06": 3.51}, {"member": "cell 3, site 123, O 125 (InZn)", "note": "Its form is of a sort that in HSE06 is almost never as stable as charge +1, except in Ga-rich films with no In.", "r²SCAN": 5.62, "LAK": 5.89, "HSE06": 5.67}, {"member": "cell 3, site 139, O 110 (In2)", "note": "Its form is shallow in r²SCAN, and may ionise in a larger cell. Its form is of a sort that in HSE06 is almost never as stable as charge +1, except in Ga-rich films with no In.", "r²SCAN": 7.03, "LAK": 6.85, "HSE06": 7.23}, {"member": "cell 3, site 153, O 81 (In3)", "note": "Its form is shallow in r²SCAN, and may ionise in a larger cell. Its form leaves a lasting rearrangement of the film. Its form is of a sort that in HSE06 is almost never as stable as charge +1, except in Ga-rich films with no In. Its form relaxes to another structure in HSE06.", "r²SCAN": 5.63, "LAK": 5.98, "HSE06": 5.61}, {"member": "cell 3, site 90, O 92 (In2Zn)", "note": "Its form leaves a lasting rearrangement of the film. Its form is of a sort that in HSE06 is almost never as stable as charge +1, except in Ga-rich films with no In.", "r²SCAN": 5.67, "LAK": 6.07, "HSE06": 5.63}, {"note": "Its form is shallow in r²SCAN, and may ionise in a larger cell. Its form leaves a lasting rearrangement of the film. Its form is of a sort that in HSE06 is almost never as stable as charge +1, except in Ga-rich films with no In.", "r²SCAN": 2.66, "LAK": 2.93, "HSE06": 2.64}, {"member": "cell 4, site 126, O 108 (In2Zn)", "note": "Its form is of a sort that in HSE06 is almost never as stable as charge +1, except in Ga-rich films with no In.", "r²SCAN": 3.34, "LAK": 3.42, "HSE06": 3.36}, {"member": "cell 4, site 139, O 97 (In3)", "note": "Its form leaves a lasting rearrangement of the film. Its form is of a sort that in HSE06 is almost never as stable as charge +1, except in Ga-rich films with no In.", "r²SCAN": 4.05, "LAK": 4.36, "HSE06": 4.03}, {"member": "cell 4, site 161, O 158 (In2Zn)", "note": "Its form is shallow in r²SCAN, and may ionise in a larger cell. Its form leaves a lasting rearrangement of the film. Its form lies over another that a wider search found at its site. Its form is of a sort that in HSE06 is almost never as stable as charge +1, except in Ga-rich films with no In.", "r²SCAN": 6.55, "LAK": 6.77, "HSE06": 6.6}, {"member": "cell 4, site 161, from a search of the whole cell, O 158 (In2Zn)", "note": "Its form leaves a lasting rearrangement of the film. Its form is of a sort that in HSE06 is almost never as stable as charge +1, except in Ga-rich films with no In.", "r²SCAN": 4.12, "LAK": 4.45, "HSE06": 4.09}, {"member": "cell 5, site 105, O 105 (Zn3)", "note": "Its form is shallow in r²SCAN, and may ionise in a larger cell. Its form is of a sort that in HSE06 is almost never as stable as charge +1, except in Ga-rich films with no In.", "r²SCAN": 5.94, "LAK": 6.21, "HSE06": 6.17}, {"member": "cell 5, site 127, O 110 (In2)", "note": "Its form is shallow in r²SCAN, and may ionise in a larger cell. Its form leaves a lasting rearrangement of the film. Its form is of a sort that in HSE06 is almost never as stable as charge +1, except in Ga-rich films with no In.", "r²SCAN": 5.59, "LAK": 5.82, "HSE06": 5.65}, {"note": "Its form is shallow in r²SCAN, and may ionise in a larger cell. Its form is of a sort that in HSE06 is almost never as stable as charge +1, except in Ga-rich films with no In."}, {"member": "cell 5, site 97, O 122 (In3)", "note": "Its form is shallow in r²SCAN, and may ionise in a larger cell. Its form lies over another that a wider search found at its site. Its form is of a sort that in HSE06 is almost never as stable as charge +1, except in Ga-rich films with no In.", "r²SCAN": 4.63, "LAK": 4.86, "HSE06": 4.62}, {"member": "cell 6, site 116, O 118 (Zn3)", "note": "Its form is shallow in r²SCAN, and may ionise in a larger cell. Its form is of a sort that in HSE06 is almost never as stable as charge +1, except in Ga-rich films with no In.", "r²SCAN": 5.2, "LAK": 5.53, "HSE06": 5.02}, {"member": "cell 6, site 132, O 150 (Zn2)", "note": "Its form is shallow in r²SCAN, and may ionise in a larger cell. Its form is of a sort that in HSE06 is almost never as stable as charge +1, except in Ga-rich films with no In.", "r²SCAN": 6.2, "LAK": 6.06, "HSE06": 6.43}, {"note": "Its form is shallow in r²SCAN, and may ionise in a larger cell. Its form lies over another that a wider search found at its site. Its form is of a sort that in HSE06 is almost never as stable as charge +1, except in Ga-rich films with no In.", "r²SCAN": 6.27, "LAK": 6.54, "HSE06": 6.43}, {"member": "cell 6, site 82, O 136 (InZn2)", "note": "Its form is shallow in r²SCAN, and may ionise in a larger cell. Its form is of a sort that in HSE06 is almost never as stable as charge +1, except in Ga-rich films with no In.", "r²SCAN": 5.64, "LAK": 6.0, "HSE06": 5.67}, {"member": "cell 7, site 108, O 77 (In2)", "note": "Its form is shallow in r²SCAN, and may ionise in a larger cell. Its form leaves a lasting rearrangement of the film. Its form is of a sort that in HSE06 is almost never as stable as charge +1, except in Ga-rich films with no In.", "r²SCAN": 6.79, "HSE06": 7.0}, {"member": "cell 7, site 131, O 158 (In2)", "note": "Its form is shallow in r²SCAN, and may ionise in a larger cell. Its form lies over another that a wider search found at its site. Its form is of a sort that in HSE06 is almost never as stable as charge +1, except in Ga-rich films with no In.", "r²SCAN": 5.18, "LAK": 5.05, "HSE06": 5.39}, {"member": "cell 7, site 147, O 79 (InZn2)", "note": "Its form is shallow in r²SCAN, and may ionise in a larger cell. Its form lies over another that a wider search found at its site. Its form is of a sort that in HSE06 is almost never as stable as charge +1, except in Ga-rich films with no In.", "r²SCAN": 5.39, "LAK": 5.8, "HSE06": 5.54}, {"member": "cell 7, site 147, from a search of the whole cell, O 106 (In2Zn)", "note": "Its form is shallow in r²SCAN, and may ionise in a larger cell. Its form leaves a lasting rearrangement of the film. Its form is of a sort that in HSE06 is almost never as stable as charge +1, except in Ga-rich films with no In.", "r²SCAN": 4.89, "LAK": 5.15, "HSE06": 4.92}, {"note": "Its form is shallow in r²SCAN, and may ionise in a larger cell. Its form leaves a lasting rearrangement of the film. Its form is of a sort that in HSE06 is almost never as stable as charge +1, except in Ga-rich films with no In.", "r²SCAN": 5.22, "LAK": 5.2, "HSE06": 5.45}]}, {"quantity": "the size of ¹⁷O's C_Q at a hydroxyl's O at charge +1, in MHz", "methods_and_checks": ["Plane-wave PAW DFT in VASP 6.6.1, with the potentials In_d, Ga_d_GW, Zn, O and H, at 450 eV, in a periodic amorphous cell of about 72 metal atoms, made self-consistent at the one k-point (¼, ¼, ¼). Each run begins with a rough one in PBEsol, which in a charged cell gives a BRMIX warning, as it starts from neutral atoms. Every run is a single point at a structure that r²SCAN relaxed in our DFT code, in a cell that a learned potential had quenched. A defect's structure is a minimum from a search about one site. It needn't be the lowest there, nor its charge the stable one. The cell has one defect for about 100 O, and a uniform background cancels any charge. Its O are matched to the perfect film's by the least movement, which also names any vacant site, and a distance from the defect is from the nearest of that site and its H. r²SCAN and LAK are meta-GGAs, and HSE06 is a screened hybrid. A quadrupole coupling, as NMR sees it, is C_Q = eQV_zz/h, where V_zz is the largest principal value in size of the electric field gradient at the nucleus, with the atoms at rest and no spin. η is that tensor's asymmetry, from 0 to 1, and near 1 the sign of C_Q means little. Q is 2.85783 for ²H, −25.58 for ¹⁷O, 772 for ¹¹⁵In, 107 for ⁷¹Ga and 122 for ⁶⁷Zn, in mb (Pyykkö, Mol. Phys. 116, 1328, 2018), the last good to 8%. The cores are frozen, so their polarisation is left out. The atoms described are any H, any hydroxyl's O, the nearest metal to any H on metal and, where electrons are trapped, the nearby metal or pair of metals whose spheres gain most s electrons in r²SCAN. Beside an H, those must also match the metals that hold the electrons in our DFT code. If that leaves no O or no metal, the most changed one is added, which is that within 4 Å whose 1s level the defect moves most, up or down. In, Ga and Zn count as bonded to O within 2.65, 2.35 and 2.5 Å, and to H within 2.45, 2.2 and 2.25, and H to O within 1.3. Against PySCF's r²SCAN with all electrons in 11 small molecules, the gradients at In, Ga and Zn were on average 10 to 12% too small with the usual potentials, and 2 to 4% with semicore ones, which free the next s and p shells. With either they were about 4% too small at O, and 3% too large at H. In four cells of amorphous InGaZnO₄, semicore potentials raised In's by 10%, Ga's by 9% and Zn's by 4%. No value here is corrected for that. In five defects' cells with the usual potentials, a cutoff of 600 eV or four k-points moved an element's in r²SCAN by under 1% on average. No larger cell was tried, and no second code has repeated a film. Against seven measured couplings of Zn, Ga and O in crystalline oxides and hydroxides, r²SCAN's median miss was 20%, which misses our bar of 15%, LAK's 20% and HSE06's 18%. r²SCAN's were 20 to 26% too small at three Ga, 43% at the one Zn, and up to 17% too large at three O. With semicore potentials, which we tried afterwards, its median miss was 18%. We found none at In or H, or in a film."], "members": [{"member": "cell 1, site 74, O 74 (In2Zn)", "note": "Its form leaves a lasting rearrangement of the film.", "r²SCAN": 4.58, "LAK": 4.52, "HSE06": 4.76}, {"member": "cell 1, site 76, O 96 (In2Zn)", "note": "Its form leaves a lasting rearrangement of the film.", "r²SCAN": 5.62, "LAK": 6.0, "HSE06": 5.58}, {"member": "cell 1, site 87, O 84 (Zn3)", "note": "Its form leaves a lasting rearrangement of the film. Its form relaxes to another structure in HSE06.", "r²SCAN": 5.64, "LAK": 5.9, "HSE06": 5.73}, {"member": "cell 1, site 97, O 146 (In3)", "note": "Its form leaves a lasting rearrangement of the film.", "r²SCAN": 6.3, "LAK": 6.63}, {"member": "cell 2, site 108, O 154 (InZn2)", "note": "Its form leaves a lasting rearrangement of the film.", "r²SCAN": 5.54, "LAK": 5.87, "HSE06": 5.58}, {"r²SCAN": 3.78, "LAK": 3.8, "HSE06": 3.91}, {"member": "cell 2, site 75, O 113 (In3)", "r²SCAN": 6.21, "LAK": 6.57}, {"r²SCAN": 6.91, "LAK": 7.21, "HSE06": 6.94}, {"member": "cell 3, site 123, O 91 (Zn3)", "r²SCAN": 3.04, "LAK": 3.06, "HSE06": 3.15}, {"member": "cell 3, site 139, O 129 (In2Zn)", "note": "Its form leaves a lasting rearrangement of the film.", "r²SCAN": 3.5, "LAK": 3.54, "HSE06": 3.57}, {"note": "Its form leaves a lasting rearrangement of the film.", "r²SCAN": 2.02, "LAK": 2.12, "HSE06": 2.03}, {"member": "cell 3, site 90, O 90 (InZn2)", "r²SCAN": 4.51, "LAK": 4.67, "HSE06": 4.62}, {"member": "cell 4, site 109, O 122 (In3)", "note": "Its form leaves a lasting rearrangement of the film.", "r²SCAN": 4.71, "LAK": 4.93, "HSE06": 4.75}, {"member": "cell 4, site 139, O 85 (In2Zn)", "r²SCAN": 3.97, "LAK": 3.99, "HSE06": 4.11}, {"member": "cell 4, site 161, O 161 (Zn3)", "note": "Its form leaves a lasting rearrangement of the film.", "r²SCAN": 2.71, "LAK": 3.09, "HSE06": 2.74}, {"member": "cell 5, site 105, O 105 (InZn2)", "r²SCAN": 4.15, "LAK": 4.39, "HSE06": 4.22}, {"member": "cell 5, site 127, O 127 (InZn2)", "r²SCAN": 4.27, "LAK": 4.51, "HSE06": 4.34}, {"r²SCAN": 5.81, "LAK": 6.1, "HSE06": 5.8}, {"member": "cell 5, site 97, O 97 (In2Zn)", "r²SCAN": 4.31, "LAK": 4.64, "HSE06": 4.31}, {"member": "cell 6, site 116, O 116 (In2Zn)", "r²SCAN": 4.45, "LAK": 4.79, "HSE06": 4.46}, {"member": "cell 6, site 132, O 109 (InZn2)", "note": "Its form leaves a lasting rearrangement of the film.", "r²SCAN": 6.44, "HSE06": 6.5}, {"r²SCAN": 5.19, "LAK": 5.41, "HSE06": 5.2}, {"member": "cell 6, site 82, O 161 (In3)", "note": "Its form lies over another that a wider search found at its site.", "r²SCAN": 4.21, "LAK": 4.12, "HSE06": 4.37}, {"member": "cell 6, site 82, from a later search, O 161 (In3)", "note": "Its form leaves a lasting rearrangement of the film.", "r²SCAN": 3.84, "LAK": 3.76, "HSE06": 3.98}, {"member": "cell 7, site 108, O 142 (In2Zn)", "r²SCAN": 5.04, "LAK": 5.35, "HSE06": 5.05}, {"member": "cell 7, site 131, O 117 (In3)", "r²SCAN": 5.44, "LAK": 5.79, "HSE06": 5.41}, {"member": "cell 7, site 147, O 73 (Zn3)", "r²SCAN": 5.16, "LAK": 5.39, "HSE06": 5.22}, {"r²SCAN": 4.72, "LAK": 5.09, "HSE06": 4.72}]}, {"quantity": "the size of ⁶⁷Zn's C_Q at a metal with a share of the trapped electrons at charge −1 (with two electrons trapped on metals), in MHz", "methods_and_checks": ["Plane-wave PAW DFT in VASP 6.6.1, with the potentials In_d, Ga_d_GW, Zn, O and H, at 450 eV, in a periodic amorphous cell of about 72 metal atoms, made self-consistent at the one k-point (¼, ¼, ¼). Each run begins with a rough one in PBEsol, which in a charged cell gives a BRMIX warning, as it starts from neutral atoms. Every run is a single point at a structure that r²SCAN relaxed in our DFT code, in a cell that a learned potential had quenched. A defect's structure is a minimum from a search about one site. It needn't be the lowest there, nor its charge the stable one. The cell has one defect for about 100 O, and a uniform background cancels any charge. Its O are matched to the perfect film's by the least movement, which also names any vacant site, and a distance from the defect is from the nearest of that site and its H. r²SCAN and LAK are meta-GGAs, and HSE06 is a screened hybrid. A quadrupole coupling, as NMR sees it, is C_Q = eQV_zz/h, where V_zz is the largest principal value in size of the electric field gradient at the nucleus, with the atoms at rest and no spin. η is that tensor's asymmetry, from 0 to 1, and near 1 the sign of C_Q means little. Q is 2.85783 for ²H, −25.58 for ¹⁷O, 772 for ¹¹⁵In, 107 for ⁷¹Ga and 122 for ⁶⁷Zn, in mb (Pyykkö, Mol. Phys. 116, 1328, 2018), the last good to 8%. The cores are frozen, so their polarisation is left out. The atoms described are any H, any hydroxyl's O, the nearest metal to any H on metal and, where electrons are trapped, the nearby metal or pair of metals whose spheres gain most s electrons in r²SCAN. Beside an H, those must also match the metals that hold the electrons in our DFT code. If that leaves no O or no metal, the most changed one is added, which is that within 4 Å whose 1s level the defect moves most, up or down. In, Ga and Zn count as bonded to O within 2.65, 2.35 and 2.5 Å, and to H within 2.45, 2.2 and 2.25, and H to O within 1.3. Against PySCF's r²SCAN with all electrons in 11 small molecules, the gradients at In, Ga and Zn were on average 10 to 12% too small with the usual potentials, and 2 to 4% with semicore ones, which free the next s and p shells. With either they were about 4% too small at O, and 3% too large at H. In four cells of amorphous InGaZnO₄, semicore potentials raised In's by 10%, Ga's by 9% and Zn's by 4%. No value here is corrected for that. In five defects' cells with the usual potentials, a cutoff of 600 eV or four k-points moved an element's in r²SCAN by under 1% on average. No larger cell was tried, and no second code has repeated a film. Against seven measured couplings of Zn, Ga and O in crystalline oxides and hydroxides, r²SCAN's median miss was 20%, which misses our bar of 15%, LAK's 20% and HSE06's 18%. r²SCAN's were 20 to 26% too small at three Ga, 43% at the one Zn, and up to 17% too large at three O. With semicore potentials, which we tried afterwards, its median miss was 18%. We found none at In or H, or in a film."], "members": [{"member": "cell 1, site 74, Zn 56 (3 O)", "note": "Its form leaves a lasting rearrangement of the film. Its form is of a sort that in HSE06 is almost never as stable as charge +1, except in Ga-rich films with no In.", "r²SCAN": 8.4, "LAK": 9.6, "HSE06": 9.9}, {"member": "cell 1, site 87, Zn 69 (3 O)", "note": "Its form is shallow in r²SCAN, and may ionise in a larger cell. Its form leaves a lasting rearrangement of the film. Its form is of a sort that in HSE06 is almost never as stable as charge +1, except in Ga-rich films with no In.", "r²SCAN": 10.7, "LAK": 10.9, "HSE06": 10.9}, {"member": "cell 1, site 97, Zn 56 (3 O)", "note": "Its form is shallow in r²SCAN, and may ionise in a larger cell. Its form leaves a lasting rearrangement of the film. Its form is of a sort that in HSE06 is almost never as stable as charge +1, except in Ga-rich films with no In.", "r²SCAN": 10.3, "LAK": 11.1, "HSE06": 11.1}, {"member": "cell 2, site 108, Zn 51 (3 O)", "note": "Its form is shallow in r²SCAN, and may ionise in a larger cell. Its form leaves a lasting rearrangement of the film. Its form is of a sort that in HSE06 is almost never as stable as charge +1, except in Ga-rich films with no In.", "r²SCAN": 15.6, "LAK": 16.4, "HSE06": 16.6}, {"member": "cell 4, site 126, Zn 47 (3 O)", "note": "Its form is of a sort that in HSE06 is almost never as stable as charge +1, except in Ga-rich films with no In.", "LAK": 19.4, "HSE06": 19.6}, {"member": "cell 4, site 139, Zn 56 (3 O)", "note": "Its form leaves a lasting rearrangement of the film. Its form is of a sort that in HSE06 is almost never as stable as charge +1, except in Ga-rich films with no In.", "r²SCAN": 14.1, "LAK": 13.8, "HSE06": 14.3}, {"member": "cell 5, site 127, Zn 68 (3 O)", "note": "Its form is shallow in r²SCAN, and may ionise in a larger cell. Its form leaves a lasting rearrangement of the film. Its form is of a sort that in HSE06 is almost never as stable as charge +1, except in Ga-rich films with no In.", "r²SCAN": 21.8, "LAK": 22.5, "HSE06": 22.8}, {"member": "cell 6, site 132, Zn 51 (3 O)", "note": "Its form is shallow in r²SCAN, and may ionise in a larger cell. Its form is of a sort that in HSE06 is almost never as stable as charge +1, except in Ga-rich films with no In.", "r²SCAN": 15.1, "LAK": 16.2, "HSE06": 16.4}, {"note": "Its form is shallow in r²SCAN, and may ionise in a larger cell. Its form lies over another that a wider search found at its site. Its form is of a sort that in HSE06 is almost never as stable as charge +1, except in Ga-rich films with no In.", "r²SCAN": 23.1, "LAK": 23.2, "HSE06": 23.4}, {"member": "cell 7, site 131, Zn 37 (3 O)", "note": "Its form is shallow in r²SCAN, and may ionise in a larger cell. Its form lies over another that a wider search found at its site. Its form is of a sort that in HSE06 is almost never as stable as charge +1, except in Ga-rich films with no In.", "r²SCAN": 23.8, "LAK": 23.4, "HSE06": 23.9}, {"member": "cell 7, site 147, Zn 71 (3 O)", "note": "Its form is shallow in r²SCAN, and may ionise in a larger cell. Its form lies over another that a wider search found at its site. Its form is of a sort that in HSE06 is almost never as stable as charge +1, except in Ga-rich films with no In.", "r²SCAN": 28.8, "LAK": 29.4, "HSE06": 29.6}, {"member": "cell 7, site 147, from a search of the whole cell, Zn 71 (3 O)", "note": "Its form is shallow in r²SCAN, and may ionise in a larger cell. Its form leaves a lasting rearrangement of the film. Its form is of a sort that in HSE06 is almost never as stable as charge +1, except in Ga-rich films with no In.", "LAK": 11.9}, {"note": "Its form is shallow in r²SCAN, and may ionise in a larger cell. Its form leaves a lasting rearrangement of the film. Its form is of a sort that in HSE06 is almost never as stable as charge +1, except in Ga-rich films with no In.", "r²SCAN": 13.0, "LAK": 13.3, "HSE06": 13.5}]}, {"quantity": "the size of ⁶⁷Zn's C_Q at the nearest metal to an H on metal at charge −1, in MHz", "methods_and_checks": ["Plane-wave PAW DFT in VASP 6.6.1, with the potentials In_d, Ga_d_GW, Zn, O and H, at 450 eV, in a periodic amorphous cell of about 72 metal atoms, made self-consistent at the one k-point (¼, ¼, ¼). Each run begins with a rough one in PBEsol, which in a charged cell gives a BRMIX warning, as it starts from neutral atoms. Every run is a single point at a structure that r²SCAN relaxed in our DFT code, in a cell that a learned potential had quenched. A defect's structure is a minimum from a search about one site. It needn't be the lowest there, nor its charge the stable one. The cell has one defect for about 100 O, and a uniform background cancels any charge. Its O are matched to the perfect film's by the least movement, which also names any vacant site, and a distance from the defect is from the nearest of that site and its H. r²SCAN and LAK are meta-GGAs, and HSE06 is a screened hybrid. A quadrupole coupling, as NMR sees it, is C_Q = eQV_zz/h, where V_zz is the largest principal value in size of the electric field gradient at the nucleus, with the atoms at rest and no spin. η is that tensor's asymmetry, from 0 to 1, and near 1 the sign of C_Q means little. Q is 2.85783 for ²H, −25.58 for ¹⁷O, 772 for ¹¹⁵In, 107 for ⁷¹Ga and 122 for ⁶⁷Zn, in mb (Pyykkö, Mol. Phys. 116, 1328, 2018), the last good to 8%. The cores are frozen, so their polarisation is left out. The atoms described are any H, any hydroxyl's O, the nearest metal to any H on metal and, where electrons are trapped, the nearby metal or pair of metals whose spheres gain most s electrons in r²SCAN. Beside an H, those must also match the metals that hold the electrons in our DFT code. If that leaves no O or no metal, the most changed one is added, which is that within 4 Å whose 1s level the defect moves most, up or down. In, Ga and Zn count as bonded to O within 2.65, 2.35 and 2.5 Å, and to H within 2.45, 2.2 and 2.25, and H to O within 1.3. Against PySCF's r²SCAN with all electrons in 11 small molecules, the gradients at In, Ga and Zn were on average 10 to 12% too small with the usual potentials, and 2 to 4% with semicore ones, which free the next s and p shells. With either they were about 4% too small at O, and 3% too large at H. In four cells of amorphous InGaZnO₄, semicore potentials raised In's by 10%, Ga's by 9% and Zn's by 4%. No value here is corrected for that. In five defects' cells with the usual potentials, a cutoff of 600 eV or four k-points moved an element's in r²SCAN by under 1% on average. No larger cell was tried, and no second code has repeated a film. Against seven measured couplings of Zn, Ga and O in crystalline oxides and hydroxides, r²SCAN's median miss was 20%, which misses our bar of 15%, LAK's 20% and HSE06's 18%. r²SCAN's were 20 to 26% too small at three Ga, 43% at the one Zn, and up to 17% too large at three O. With semicore potentials, which we tried afterwards, its median miss was 18%. We found none at In or H, or in a film."], "members": [{"member": "cell 1, site 76, Zn 69 (3 O and 1 H)", "note": "Its form is of a sort that usually isn't the lowest at this charge.", "r²SCAN": 20.6, "LAK": 20.8, "HSE06": 20.8}, {"member": "cell 1, site 87, Zn 69 (3 O and 1 H)", "note": "Its form leaves a lasting rearrangement of the film. Its form is of a sort that usually isn't the lowest at this charge.", "r²SCAN": 15.1, "LAK": 14.9, "HSE06": 15.2}, {"member": "cell 1, site 97, Zn 57 (3 O and 1 H)", "note": "Its form leaves a lasting rearrangement of the film. Its form is of a sort that usually isn't the lowest at this charge.", "r²SCAN": 22.4, "LAK": 23.1, "HSE06": 23.1}, {"note": "Its form leaves a lasting rearrangement of the film. Its form is of a sort that usually isn't the lowest at this charge."}, {"member": "cell 2, site 93, Zn 37 (3 O and 1 H)", "note": "Its form leaves a lasting rearrangement of the film. Its form is of a sort that usually isn't the lowest at this charge.", "r²SCAN": 8.6, "LAK": 8.8, "HSE06": 8.8}, {"member": "cell 3, site 123, Zn 51 (4 O and 1 H)", "note": "Its form is of a sort that usually isn't the lowest at this charge.", "r²SCAN": 14.8, "LAK": 14.8, "HSE06": 14.7}, {"member": "cell 3, site 153, Zn 51 (4 O and 1 H)", "note": "Its form is of a sort that usually isn't the lowest at this charge.", "r²SCAN": 21.1, "LAK": 21.2, "HSE06": 21.8}, {"member": "cell 3, site 90, Zn 64 (4 O and 1 H)", "note": "Its form is shallow in r²SCAN, and may ionise in a larger cell. Its form is of a sort that usually isn't the lowest at this charge.", "r²SCAN": 15.9, "LAK": 16.4, "HSE06": 16.6}, {"member": "cell 4, site 109, Zn 62 (3 O and 1 H)", "note": "Its form is of a sort that usually isn't the lowest at this charge.", "r²SCAN": 34.5, "LAK": 35.4, "HSE06": 35.3}, {"member": "cell 4, site 139, Zn 55 (3 O and 1 H)", "note": "Its form is of a sort that usually isn't the lowest at this charge.", "r²SCAN": 17.7}, {"member": "cell 5, site 105, Zn 69 (3 O and 1 H)", "note": "Its form is of a sort that usually isn't the lowest at this charge.", "r²SCAN": 13.2, "LAK": 13.5, "HSE06": 13.8}, {"member": "cell 5, site 127, from a later search, Zn 46 (3 O and 1 H)", "note": "Its form leaves a lasting rearrangement of the film. Its form is of a sort that usually isn't the lowest at this charge.", "r²SCAN": 14.1, "LAK": 14.1, "HSE06": 14.1}, {"member": "cell 6, site 132, Zn 46 (4 O and 1 H)", "note": "Its form is of a sort that usually isn't the lowest at this charge.", "r²SCAN": 9.1, "LAK": 9.4, "HSE06": 9.4}, {"note": "Its form leaves a lasting rearrangement of the film. Its form is of a sort that usually isn't the lowest at this charge.", "r²SCAN": 14.0, "LAK": 14.2, "HSE06": 14.3}, {"member": "cell 6, site 82, Zn 50 (3 O and 1 H)", "note": "Its form is of a sort that usually isn't the lowest at this charge.", "r²SCAN": 10.0, "LAK": 10.1, "HSE06": 10.1}, {"member": "cell 7, site 131, Zn 48 (3 O and 1 H)", "note": "Its form leaves a lasting rearrangement of the film. Its form is of a sort that usually isn't the lowest at this charge.", "r²SCAN": 21.9, "LAK": 22.4, "HSE06": 22.6}, {"member": "cell 7, site 147, Zn 54 (3 O and 1 H)", "note": "Its form leaves a lasting rearrangement of the film. Its form is of a sort that usually isn't the lowest at this charge.", "r²SCAN": 13.1, "LAK": 13.5, "HSE06": 13.7}, {"note": "Its form leaves a lasting rearrangement of the film. Its form is of a sort that usually isn't the lowest at this charge.", "r²SCAN": 19.0, "LAK": 19.3, "HSE06": 19.9}]}, {"quantity": "the size of ⁶⁷Zn's C_Q at the most changed metal within 4 Å at charge +1, in MHz", "methods_and_checks": ["Plane-wave PAW DFT in VASP 6.6.1, with the potentials In_d, Ga_d_GW, Zn, O and H, at 450 eV, in a periodic amorphous cell of about 72 metal atoms, made self-consistent at the one k-point (¼, ¼, ¼). Each run begins with a rough one in PBEsol, which in a charged cell gives a BRMIX warning, as it starts from neutral atoms. Every run is a single point at a structure that r²SCAN relaxed in our DFT code, in a cell that a learned potential had quenched. A defect's structure is a minimum from a search about one site. It needn't be the lowest there, nor its charge the stable one. The cell has one defect for about 100 O, and a uniform background cancels any charge. Its O are matched to the perfect film's by the least movement, which also names any vacant site, and a distance from the defect is from the nearest of that site and its H. r²SCAN and LAK are meta-GGAs, and HSE06 is a screened hybrid. A quadrupole coupling, as NMR sees it, is C_Q = eQV_zz/h, where V_zz is the largest principal value in size of the electric field gradient at the nucleus, with the atoms at rest and no spin. η is that tensor's asymmetry, from 0 to 1, and near 1 the sign of C_Q means little. Q is 2.85783 for ²H, −25.58 for ¹⁷O, 772 for ¹¹⁵In, 107 for ⁷¹Ga and 122 for ⁶⁷Zn, in mb (Pyykkö, Mol. Phys. 116, 1328, 2018), the last good to 8%. The cores are frozen, so their polarisation is left out. The atoms described are any H, any hydroxyl's O, the nearest metal to any H on metal and, where electrons are trapped, the nearby metal or pair of metals whose spheres gain most s electrons in r²SCAN. Beside an H, those must also match the metals that hold the electrons in our DFT code. If that leaves no O or no metal, the most changed one is added, which is that within 4 Å whose 1s level the defect moves most, up or down. In, Ga and Zn count as bonded to O within 2.65, 2.35 and 2.5 Å, and to H within 2.45, 2.2 and 2.25, and H to O within 1.3. Against PySCF's r²SCAN with all electrons in 11 small molecules, the gradients at In, Ga and Zn were on average 10 to 12% too small with the usual potentials, and 2 to 4% with semicore ones, which free the next s and p shells. With either they were about 4% too small at O, and 3% too large at H. In four cells of amorphous InGaZnO₄, semicore potentials raised In's by 10%, Ga's by 9% and Zn's by 4%. No value here is corrected for that. In five defects' cells with the usual potentials, a cutoff of 600 eV or four k-points moved an element's in r²SCAN by under 1% on average. No larger cell was tried, and no second code has repeated a film. Against seven measured couplings of Zn, Ga and O in crystalline oxides and hydroxides, r²SCAN's median miss was 20%, which misses our bar of 15%, LAK's 20% and HSE06's 18%. r²SCAN's were 20 to 26% too small at three Ga, 43% at the one Zn, and up to 17% too large at three O. With semicore potentials, which we tried afterwards, its median miss was 18%. We found none at In or H, or in a film."], "members": [{"member": "cell 1, site 87, Zn 63 (4 O)", "note": "Its form leaves a lasting rearrangement of the film. Its form relaxes to another structure in HSE06.", "r²SCAN": 20.2, "LAK": 20.5, "HSE06": 20.5}, {"member": "cell 2, site 108, Zn 44 (4 O)", "note": "Its form leaves a lasting rearrangement of the film.", "r²SCAN": 26.8, "LAK": 27.3, "HSE06": 27.3}, {"r²SCAN": 13.9, "LAK": 14.2, "HSE06": 14.2}, {"member": "cell 2, site 75, Zn 45 (3 O)", "r²SCAN": 51.9, "LAK": 52.7, "HSE06": 52.9}, {"member": "cell 3, site 90, Zn 66 (5 O)", "r²SCAN": 22.6, "LAK": 23.1, "HSE06": 23.5}, {"member": "cell 4, site 139, Zn 55 (4 O)", "r²SCAN": 39.1, "LAK": 40.0, "HSE06": 39.7}, {"member": "cell 4, site 161, Zn 64 (5 O)", "note": "Its form leaves a lasting rearrangement of the film.", "r²SCAN": 24.8, "LAK": 25.4, "HSE06": 25.1}, {"member": "cell 5, site 105, Zn 45 (3 O)", "r²SCAN": 53.9, "LAK": 54.8, "HSE06": 54.7}, {"member": "cell 5, site 127, Zn 55 (4 O)", "r²SCAN": 21.4, "LAK": 21.7, "HSE06": 22.4}, {"member": "cell 5, site 97, Zn 47 (4 O)", "r²SCAN": 10.4, "LAK": 10.7, "HSE06": 10.5}, {"member": "cell 6, site 116, Zn 48 (4 O)", "r²SCAN": 21.7, "LAK": 22.3, "HSE06": 21.9}, {"member": "cell 6, site 132, Zn 38 (4 O)", "note": "Its form leaves a lasting rearrangement of the film.", "r²SCAN": 32.3, "LAK": 32.9, "HSE06": 32.8}, {"member": "cell 7, site 108, Zn 59 (4 O)", "r²SCAN": 25.3, "LAK": 25.8, "HSE06": 25.7}, {"member": "cell 7, site 147, Zn 52 (4 O)", "r²SCAN": 22.7, "LAK": 23.3, "HSE06": 23.4}], "agreement": {"margin": 0.2, "all methods": {"on_each_member's_sign": {"agree": 14, "disagree": 0}, "on_each_pair's_order": {"agree": 89, "disagree": 1, "too_close_to_tell": 1}}, "LAK against r²SCAN": {"on_each_member's_sign": {"agree": 14, "disagree": 0}, "on_each_pair's_order": {"agree": 90, "disagree": 0, "too_close_to_tell": 1}, "mean_difference": 0.55, "mean_absolute_difference_as_percent_of_the_mean_size": 2.0, "mean_absolute_difference_in_changes_between_members_as_percent_of_their_mean_size": 1.7}, "HSE06 against r²SCAN": {"on_each_member's_sign": {"agree": 14, "disagree": 0}, "on_each_pair's_order": {"agree": 89, "disagree": 1, "too_close_to_tell": 1}, "mean_difference": 0.543, "mean_absolute_difference_as_percent_of_the_mean_size": 2.0, "mean_absolute_difference_in_changes_between_members_as_percent_of_their_mean_size": 2.5}}}]}